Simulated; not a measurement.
{"material": "ScNiSi on Si(001)", "family": "metallic compounds on silicon and germanium", "design": {"semiconductor": "Si", "face": "(001)", "contact": "ScNiSi"}, "name": "ScNiSi on Si(001)", "semiconductor": "Si", "semiconductor_face": "(001)", "contact": "ScNiSi", "contact_structure": "relaxed from COD 1523283", "contact_space_group": "Pnma", "spin": "none, so any magnetic order is left out", "terminating_element": null, "segregated_element": null, "method": "Periodic cells of alternating semiconductor and contact, each with two interfaces and its own orientation of the contact, which takes the strain. The learned potential PET-MAD chose each cell's endings and arrangement. Our DFT code then relaxed all but the semiconductor's middle in r²SCAN (PAW, 480 eV). A barrier joins r²SCAN's Fermi level to the bulk's HSE06 band edges through the electrostatic potential in that middle, with spin–orbit coupling in the valence edge. It and the interface energy are means of the cell's two interfaces. The interface energy is against the bulk semiconductor and the strained contact, whose strain energy is the learned potential's, at the chemical potentials given, which are in the middle of any range that is left free, and against the pure element for any added atoms. That with no reservoir has each cell at the potentials that favour it least, of those that the two crystals allow. A relaxation has settled once its forces are under 0.12 eV/Å and the next step promises under 0.03 eV, or once they are under 0.35 eV/Å and two steps have gained under 0.03 eV.", "check_against_measurements": {"summary": "This method failed its comparison with measurements on such contacts. Against published barriers of 12 compound contacts on Si and Ge, half of them sputtered nitrides and most with one reading, it was 0.30 eV off (root mean square). The difference between two contacts was 0.36 eV off, which is worse than the 0.26 eV of predicting none, and had the right sign in only 7 of 18 pairs that differ by 0.2 eV or more. Three of the nitrides, including the worst miss, had an amorphous layer at the interface, which the calculation lacks, but it fails without them too. SiGe and interface energies are unchecked. So these values are this method's, and aren't known to be a real contact's.", "properties": {}}, "notes": ["every interface is clean and at 0 K; the search lets the outer 3 to 4 Å of each crystal mix, which for a reactive metal can take up most or all of the contact, as that may be only 11 Å thick", "the search is short and can miss the lowest arrangement, and the barriers have no image lowering or band bending", "the k-mesh is shifted to leave out the zone's centre, so states at a band's very edge aren't sampled; a negative barrier means that the Fermi level lies in the band, and its size is rough", "VASP supplied the band edges' small steps from the k-mesh to the true extrema, and the spin–orbit shift"], "caution": "Some of these results are doubtful; see the notes after them.", "electron_barrier_eV": 0.17, "hole_barrier_eV": 0.95, "hse06_band_gap_eV": 1.12, "interface_energy_J_per_m2": 0.9, "interface_energy_with_no_reservoir_J_per_m2": 1.42, "values_are": "means over the cells", "cells_without_a_result": 0, "barrier_standard_error_eV": 0.07, "barrier_standard_error_is": "from the 0.14 eV by which such a contact's cells usually scatter", "chemical_potentials_against_the_elements_eV": {"Si": 0.0, "Sc": -1.38, "Ni": -1.38}, "cells": [{"contact_face": "(102)", "contact_strains_percent": [5.6, -3.5], "area_angstrom2": 118.4, "formula": "Ni32Sc39Si184", "electron_barrier_eV": 0.07, "hole_barrier_eV": 1.05, "interface_energy_J_per_m2": 0.76, "k_mesh": [4, 2, 1], "largest_force_eV_per_angstrom": 0.08, "relaxation_settled": true, "thickest_mixed_layer_angstrom": 0.0, "contact_atoms": 111, "contact_atoms_over_3.6_angstrom_from_the_semiconductors": 76, "structure_from_the_learned_potential": {"lattice_angstrom": [[7.693, 0.0, 0.0], [0.0, 15.386, 0.0], [-1.933, -6.852, 38.815]], "species": ["Si", "Si", "Sc", "Sc", "Ni", "Ni", "Sc", "Sc", "Ni", "Ni", "Ni", "Ni", "Sc", "Sc", "Ni", "Ni", "Si", "Si", "Sc", "Sc", "Si", "Si", "Si", "Si", "Si", "Si", "Sc", "Sc", "Sc", "Si", "Si", "Si", "Si", "Si", "Si", "Si", "Si", "Si", "Si", "Si", "Si", "Si", "Si", "Si", "Si", "Si", "Si", "Si", "Si", "Si", "Si", "Si", "Si", "Si", "Si", "Si", "Si", "Si", "Si", "Si", "Si", "Si", "Si", "Si", "Si", "Si", "Si", "Si", "Si", "Si", "Si", "Si", "Si", "Si", "Si", "Si", "Si", "Si", "Si", "Si", "Si", "Si", "Si", "Si", "Si", "Si", "Si", "Si", "Si", "Si", "Si", "Si", "Si", "Si", "Si", "Si", "Si", "Si", "Si", "Si", "Si", "Si", "Si", "Si", "Si", "Si", "Si", "Si", "Si", "Si", "Si", "Si", "Si", "Si", "Si", "Si", "Si", "Si", "Si", "Si", "Si", "Si", "Si", "Si", "Si", "Si", "Si", "Si", "Si", "Si", "Si", "Si", "Si", "Si", "Si", "Si", "Si", "Si", "Si", "Si", "Si", "Si", "Si", "Si", "Si", "Si", "Si", "Si", "Si", "Si", "Si", "Si", "Si", "Si", "Si", "Si", "Si", "Si", "Si", "Si", "Si", "Si", "Si", "Si", "Si", "Si", "Si", "Si", "Si", "Si", "Si", "Si", "Si", "Sc", "Sc", "Sc", "Sc", "Si", "Si", "Si", "Si", "Si", "Si", "Sc", "Sc", "Si", "Si", "Ni", "Ni", "Sc", "Sc", "Ni", "Ni", "Ni", "Ni", "Sc", "Sc", "Ni", "Ni", "Sc", "Sc", "Si", "Si", "Si", "Si", "Si", "Si", "Si", "Si", "Sc", "Sc", "Ni", "Ni", "Sc", "Sc", "Ni", "Ni", "Ni", "Ni", "Sc", "Sc", "Ni", "Ni", "Sc", "Sc", "Si", "Si", "Si", "Si", "Si", "Si", "Si", "Si", "Sc", "Sc", "Ni", "Ni", "Sc", "Sc", "Ni", "Ni", "Ni", "Ni", "Sc", "Sc", "Ni", "Ni", "Sc", "Sc", "Si", "Si", "Si", "Si", "Si", "Si"], "cartesian_positions_angstrom": [[5.774, 2.234, -16.209], [1.927, 2.216, -16.154], [1.927, 8.334, -15.965], [5.776, 8.329, -15.962], [1.927, 11.375, -15.404], [5.774, 11.379, -15.404], [5.775, 5.016, -15.218], [1.926, 4.942, -15.216], [5.773, 0.225, -14.954], [7.683, 2.53, -14.93], [3.864, 2.531, -14.93], [1.926, 0.131, -14.795], [0.024, 13.252, -14.346], [3.834, 13.254, -14.344], [0.053, 6.619, -14.063], [3.802, 6.62, -14.063], [7.684, 0.518, -13.734], [3.863, 0.52, -13.734], [3.898, 9.721, -13.58], [7.653, 9.72, -13.581], [3.882, 4.31, -13.493], [7.661, 4.309, -13.492], [5.775, 7.569, -13.342], [1.929, 7.765, -13.305], [5.777, 11.716, -13.082], [1.93, 11.679, -13.079], [5.773, 2.38, -12.94], [1.928, 2.393, -12.898], [1.925, 5.449, -11.941], [7.643, 7.529, -11.802], [3.916, 7.529, -11.802], [3.857, 11.649, -11.632], [7.698, 11.648, -11.632], [7.022, 15.409, -11.518], [4.531, 15.406, -11.52], [4.034, 3.818, -11.262], [7.518, 3.815, -11.261], [7.693, 9.564, -10.415], [3.858, 9.565, -10.416], [3.903, 13.517, -10.22], [7.643, 13.516, -10.221], [3.926, 5.836, -10.102], [7.619, 5.835, -10.102], [3.918, 1.823, -10.098], [7.632, 1.824, -10.091], [1.929, 9.604, -9.018], [5.775, 9.61, -8.998], [1.926, 13.516, -8.922], [1.929, 1.852, -8.825], [1.926, 5.802, -8.817], [5.773, 13.438, -8.801], [5.773, 5.844, -8.692], [5.773, 1.92, -8.67], [1.926, 11.533, -7.593], [1.926, 3.824, -7.51], [1.925, 7.756, -7.515], [5.772, 11.486, -7.523], [1.925, 15.354, -7.451], [5.772, 7.799, -7.458], [5.771, 15.346, -7.408], [5.771, 3.872, -7.401], [3.836, 11.526, -6.163], [3.84, -0.011, -6.092], [3.824, 3.85, -6.105], [3.836, 7.715, -6.124], [0.014, 11.526, -6.164], [0.009, -0.01, -6.092], [0.025, 3.85, -6.106], [0.014, 7.715, -6.124], [3.846, 13.462, -4.76], [3.846, 1.923, -4.76], [3.846, 5.77, -4.76], [3.846, 9.616, -4.76], [0.0, 13.462, -4.76], [0.0, 1.923, -4.76], [0.0, 5.77, -4.76], [0.0, 9.616, -4.76], [5.77, 9.616, -3.4], [5.77, 13.462, -3.4], [5.77, 1.923, -3.4], [5.77, 5.77, -3.4], [1.923, 9.616, -3.4], [1.923, 13.462, -3.4], [1.923, 1.923, -3.4], [1.923, 5.77, -3.4], [5.77, 11.539, -2.04], [5.77, 15.386, -2.04], [5.77, 3.846, -2.04], [5.77, 7.693, -2.04], [1.923, 11.539, -2.04], [1.923, 15.386, -2.04], [1.923, 3.846, -2.04], [1.923, 7.693, -2.04], [0.0, 7.693, -0.68], [0.0, 11.539, -0.68], [0.0, 0.0, -0.68], [0.0, 3.846, -0.68], [3.846, 7.693, -0.68], [3.846, 11.539, -0.68], [3.846, 0.0, -0.68], [3.846, 3.846, -0.68], [0.0, 9.616, 0.68], [0.0, 13.462, 0.68], [0.0, 1.923, 0.68], [0.0, 5.77, 0.68], [3.846, 9.616, 0.68], [3.846, 13.462, 0.68], [3.846, 1.923, 0.68], [3.846, 5.77, 0.68], [1.923, 5.77, 2.04], [1.923, 9.616, 2.04], [1.923, 13.462, 2.04], [1.923, 1.923, 2.04], [5.77, 5.77, 2.04], [5.77, 9.616, 2.04], [5.77, 13.462, 2.04], [5.77, 1.923, 2.04], [1.923, 7.693, 3.4], [1.923, 11.539, 3.4], [1.923, 15.386, 3.4], [1.923, 3.846, 3.4], [5.77, 7.693, 3.4], [5.77, 11.539, 3.4], [5.77, 15.386, 3.4], [5.77, 3.846, 3.4], [3.846, 3.846, 4.76], [3.846, 7.693, 4.76], [3.846, 11.539, 4.76], [3.846, 0.0, 4.76], [0.0, 3.846, 4.76], [0.0, 7.693, 4.76], [0.0, 11.539, 4.76], [0.0, 0.0, 4.76], [3.854, 5.747, 6.135], [3.869, 9.608, 6.098], [3.854, 13.475, 6.085], [3.856, 1.939, 6.165], [7.68, 5.747, 6.135], [7.668, 9.608, 6.098], [7.682, 13.475, 6.085], [-0.016, 1.939, 6.166], [1.921, 9.567, 7.387], [1.921, 13.484, 7.395], [5.768, 13.491, 7.44], [1.921, 5.654, 7.48], [5.768, 9.623, 7.498], [1.92, 2.001, 7.526], [5.767, 5.71, 7.531], [5.766, 1.965, 7.596], [1.923, 11.518, 8.638], [1.92, 7.615, 8.707], [1.92, 0.024, 8.759], [5.771, 11.599, 8.79], [5.766, 7.667, 8.837], [5.766, 15.351, 8.885], [5.763, 3.873, 9.049], [1.916, 3.852, 9.042], [3.785, 11.609, 10.044], [0.063, 11.614, 10.049], [0.075, 7.641, 10.122], [3.763, 7.639, 10.122], [3.777, -0.02, 10.188], [0.062, 15.369, 10.187], [3.841, 3.906, 10.456], [7.683, 3.905, 10.456], [3.626, 9.666, 11.272], [0.211, 9.667, 11.273], [0.648, 13.412, 11.437], [3.201, 13.405, 11.435], [3.84, 1.805, 11.684], [7.686, 1.806, 11.685], [0.051, 5.97, 11.838], [3.793, 5.971, 11.839], [5.764, 8.068, 11.966], [5.765, 14.571, 12.12], [5.759, 11.138, 12.902], [1.915, 11.169, 12.96], [1.916, 1.814, 13.127], [5.761, 1.788, 13.166], [5.765, 5.765, 13.344], [1.917, 5.968, 13.377], [0.022, 9.236, 13.512], [3.807, 9.234, 13.513], [3.785, 3.811, 13.617], [0.05, 3.812, 13.618], [7.7, 13.108, 13.677], [3.825, 13.11, 13.68], [7.639, 6.926, 14.096], [3.889, 6.925, 14.094], [0.042, 0.362, 14.515], [3.792, 0.362, 14.517], [5.763, 13.464, 14.793], [3.831, 11.069, 14.914], [7.699, 11.068, 14.915], [1.916, 13.333, 14.942], [5.766, 8.617, 15.243], [1.916, 8.539, 15.243], [1.917, 2.19, 15.478], [5.763, 2.188, 15.477], [1.918, 5.222, 16.002], [5.767, 5.222, 16.007], [5.765, 11.355, 16.15], [1.918, 11.322, 16.217], [7.682, 3.224, 16.313], [3.847, 3.226, 16.312], [1.917, 15.292, 16.44], [5.763, 15.329, 16.405], [7.672, 7.149, 16.616], [3.854, 7.147, 16.611], [7.656, 13.295, 16.73], [3.874, 13.293, 16.733], [7.688, 0.965, 17.195], [3.838, 0.966, 17.196], [7.673, 9.905, 17.532], [3.855, 9.899, 17.525], [1.918, 7.454, 17.842], [5.759, 7.478, 17.858], [7.688, 5.106, 17.957], [3.845, 5.11, 17.955], [1.919, 2.702, 18.231], [5.766, 2.707, 18.241], [1.918, 11.654, 18.619], [5.76, 11.676, 18.599], [1.923, 14.728, 19.133], [5.762, 14.734, 19.126], [1.921, 5.419, 19.212], [5.764, 5.426, 19.213], [7.69, 12.682, 19.41], [3.838, 12.69, 19.423], [1.92, 9.389, 19.421], [5.76, 9.398, 19.433], [7.687, 1.286, 19.674], [3.84, 1.292, 19.673], [7.692, 7.364, 19.746], [3.838, 7.368, 19.761], [7.69, 10.411, 20.241], [3.837, 10.428, 20.225], [7.688, 4.014, 20.642], [3.841, 4.014, 20.642], [1.914, 1.622, 20.92], [5.763, 1.622, 20.919], [7.689, 14.592, 21.002], [3.843, 14.612, 21.018], [1.906, 12.202, 21.31], [5.778, 12.198, 21.302], [1.922, 5.742, 21.725], [5.757, 5.743, 21.724], [1.88, 8.785, 22.116], [5.803, 8.783, 22.117], [1.905, 14.95, 22.236], [5.78, 14.948, 22.235], [7.688, 6.758, 22.484], [3.84, 6.774, 22.496], [1.916, 3.485, 22.562], [5.765, 3.487, 22.561]]}, "structure_relaxed_in_r2scan": {"lattice_angstrom": [[7.693, 0.0, 0.0], [0.0, 15.386, 0.0], [-1.932, -6.858, 38.797]], "species": ["Si", "Si", "Sc", "Sc", "Ni", "Ni", "Sc", "Sc", "Ni", "Ni", "Ni", "Ni", "Sc", "Sc", "Ni", "Ni", "Si", "Si", "Sc", "Sc", "Si", "Si", "Si", "Si", "Si", "Si", "Sc", "Sc", "Sc", "Si", "Si", "Si", "Si", "Si", "Si", "Si", "Si", "Si", "Si", "Si", "Si", "Si", "Si", "Si", "Si", "Si", "Si", "Si", "Si", "Si", "Si", "Si", "Si", "Si", "Si", "Si", "Si", "Si", "Si", "Si", "Si", "Si", "Si", "Si", "Si", "Si", "Si", "Si", "Si", "Si", "Si", "Si", "Si", "Si", "Si", "Si", "Si", "Si", "Si", "Si", "Si", "Si", "Si", "Si", "Si", "Si", "Si", "Si", "Si", "Si", "Si", "Si", "Si", "Si", "Si", "Si", "Si", "Si", "Si", "Si", "Si", "Si", "Si", "Si", "Si", "Si", "Si", "Si", "Si", "Si", "Si", "Si", "Si", "Si", "Si", "Si", "Si", "Si", "Si", "Si", "Si", "Si", "Si", "Si", "Si", "Si", "Si", "Si", "Si", "Si", "Si", "Si", "Si", "Si", "Si", "Si", "Si", "Si", "Si", "Si", "Si", "Si", "Si", "Si", "Si", "Si", "Si", "Si", "Si", "Si", "Si", "Si", "Si", "Si", "Si", "Si", "Si", "Si", "Si", "Si", "Si", "Si", "Si", "Si", "Si", "Si", "Si", "Si", "Si", "Si", "Si", "Si", "Si", "Sc", "Sc", "Sc", "Sc", "Si", "Si", "Si", "Si", "Si", "Si", "Sc", "Sc", "Si", "Si", "Ni", "Ni", "Sc", "Sc", "Ni", "Ni", "Ni", "Ni", "Sc", "Sc", "Ni", "Ni", "Sc", "Sc", "Si", "Si", "Si", "Si", "Si", "Si", "Si", "Si", "Sc", "Sc", "Ni", "Ni", "Sc", "Sc", "Ni", "Ni", "Ni", "Ni", "Sc", "Sc", "Ni", "Ni", "Sc", "Sc", "Si", "Si", "Si", "Si", "Si", "Si", "Si", "Si", "Sc", "Sc", "Ni", "Ni", "Sc", "Sc", "Ni", "Ni", "Ni", "Ni", "Sc", "Sc", "Ni", "Ni", "Sc", "Sc", "Si", "Si", "Si", "Si", "Si", "Si"], "cartesian_positions_angstrom": [[5.774, 2.172, -16.128], [1.925, 2.175, -16.102], [1.925, 8.356, -15.985], [5.773, 8.346, -15.978], [1.927, 11.363, -15.399], [5.772, 11.361, -15.385], [5.772, 5.022, -15.234], [1.926, 4.959, -15.225], [5.774, 0.063, -14.957], [7.695, 2.608, -14.931], [3.85, 2.61, -14.933], [1.926, 0.024, -14.786], [0.029, 13.247, -14.358], [3.823, 13.248, -14.357], [0.053, 6.631, -14.016], [3.799, 6.632, -14.017], [7.681, 0.529, -13.797], [3.865, 0.53, -13.799], [3.894, 9.727, -13.59], [7.651, 9.727, -13.589], [3.868, 4.337, -13.497], [7.677, 4.336, -13.497], [5.772, 7.592, -13.345], [1.926, 7.77, -13.292], [5.772, 11.731, -13.093], [1.926, 11.676, -13.091], [5.772, 2.389, -13.027], [1.927, 2.39, -12.975], [1.926, 5.449, -11.942], [7.629, 7.509, -11.788], [3.916, 7.508, -11.788], [3.856, 11.66, -11.644], [7.689, 11.66, -11.644], [7.018, 15.419, -11.561], [4.525, 15.419, -11.561], [4.095, 3.804, -11.27], [7.45, 3.804, -11.27], [7.685, 9.553, -10.434], [3.858, 9.553, -10.434], [3.9, 13.529, -10.237], [7.642, 13.529, -10.237], [3.933, 5.812, -10.091], [7.611, 5.812, -10.091], [3.901, 1.805, -10.109], [7.641, 1.805, -10.109], [1.925, 9.602, -9.037], [5.771, 9.609, -9.014], [1.925, 13.519, -8.922], [1.924, 1.849, -8.823], [1.925, 5.793, -8.813], [5.771, 13.442, -8.815], [5.772, 5.842, -8.675], [5.77, 1.915, -8.702], [1.924, 11.529, -7.608], [1.924, 3.823, -7.509], [1.924, 7.758, -7.53], [5.771, 11.486, -7.533], [1.924, 15.353, -7.446], [5.771, 7.81, -7.461], [5.771, 15.35, -7.423], [5.77, 3.857, -7.405], [3.833, 11.526, -6.17], [3.843, -0.01, -6.095], [3.824, 3.849, -6.105], [3.832, 7.716, -6.128], [0.015, 11.526, -6.17], [0.005, -0.01, -6.095], [0.024, 3.849, -6.105], [0.016, 7.716, -6.128], [3.846, 13.462, -4.76], [3.846, 1.923, -4.76], [3.846, 5.77, -4.76], [3.846, 9.616, -4.76], [0.0, 13.462, -4.76], [0.0, 1.923, -4.76], [0.0, 5.77, -4.76], [0.0, 9.616, -4.76], [5.77, 9.616, -3.4], [5.77, 13.462, -3.4], [5.77, 1.923, -3.4], [5.77, 5.77, -3.4], [1.923, 9.616, -3.4], [1.923, 13.462, -3.4], [1.923, 1.923, -3.4], [1.923, 5.77, -3.4], [5.77, 11.539, -2.04], [5.77, 15.386, -2.04], [5.77, 3.846, -2.04], [5.77, 7.693, -2.04], [1.923, 11.539, -2.04], [1.923, 15.386, -2.04], [1.923, 3.846, -2.04], [1.923, 7.693, -2.04], [0.0, 7.693, -0.68], [0.0, 11.539, -0.68], [0.0, 0.0, -0.68], [0.0, 3.846, -0.68], [3.846, 7.693, -0.68], [3.846, 11.539, -0.68], [3.846, 0.0, -0.68], [3.846, 3.846, -0.68], [0.0, 9.616, 0.68], [0.0, 13.462, 0.68], [0.0, 1.923, 0.68], [0.0, 5.77, 0.68], [3.846, 9.616, 0.68], [3.846, 13.462, 0.68], [3.846, 1.923, 0.68], [3.846, 5.77, 0.68], [1.923, 5.77, 2.04], [1.923, 9.616, 2.04], [1.923, 13.462, 2.04], [1.923, 1.923, 2.04], [5.77, 5.77, 2.04], [5.77, 9.616, 2.04], [5.77, 13.462, 2.04], [5.77, 1.923, 2.04], [1.923, 7.693, 3.4], [1.923, 11.539, 3.4], [1.923, 15.386, 3.4], [1.923, 3.846, 3.4], [5.77, 7.693, 3.4], [5.77, 11.539, 3.4], [5.77, 15.386, 3.4], [5.77, 3.846, 3.4], [3.846, 3.846, 4.76], [3.846, 7.693, 4.76], [3.846, 11.539, 4.76], [3.846, 0.0, 4.76], [0.0, 3.846, 4.76], [0.0, 7.693, 4.76], [0.0, 11.539, 4.76], [0.0, 0.0, 4.76], [3.858, 5.744, 6.144], [3.857, 9.601, 6.084], [3.847, 13.476, 6.086], [3.855, 1.937, 6.175], [7.677, 5.744, 6.144], [7.68, 9.602, 6.085], [7.69, 13.476, 6.086], [-0.012, 1.937, 6.175], [1.922, 9.584, 7.394], [1.922, 13.483, 7.416], [5.768, 13.486, 7.423], [1.921, 5.638, 7.492], [5.768, 9.583, 7.443], [1.921, 1.98, 7.558], [5.767, 5.7, 7.557], [5.768, 1.96, 7.606], [1.924, 11.526, 8.667], [1.92, 7.614, 8.697], [1.919, 0.001, 8.822], [5.769, 11.544, 8.701], [5.767, 7.674, 8.838], [5.766, 15.337, 8.876], [5.766, 3.857, 9.078], [1.92, 3.84, 9.07], [3.841, 11.553, 10.008], [0.005, 11.551, 10.005], [0.082, 7.646, 10.124], [3.758, 7.646, 10.124], [3.793, -0.064, 10.237], [0.044, 15.321, 10.237], [3.842, 3.878, 10.496], [7.688, 3.878, 10.496], [3.492, 9.665, 11.282], [0.348, 9.665, 11.282], [0.369, 13.276, 11.49], [3.464, 13.278, 11.49], [3.846, 1.773, 11.75], [7.682, 1.773, 11.75], [0.052, 6.003, 11.85], [3.786, 6.004, 11.851], [5.766, 8.127, 11.989], [5.764, 14.65, 12.182], [5.763, 11.312, 12.801], [1.919, 11.307, 12.984], [1.918, 1.872, 13.163], [5.765, 1.853, 13.244], [5.765, 5.807, 13.348], [1.918, 6.013, 13.405], [-0.004, 9.338, 13.533], [3.841, 9.338, 13.533], [3.77, 3.85, 13.641], [0.066, 3.85, 13.642], [7.694, 13.179, 13.77], [3.834, 13.18, 13.77], [7.628, 6.998, 14.066], [3.901, 6.998, 14.067], [0.038, 0.428, 14.566], [3.798, 0.428, 14.566], [5.764, 13.491, 14.879], [3.848, 11.126, 14.931], [7.682, 11.127, 14.93], [1.917, 13.417, 14.999], [5.765, 8.642, 15.26], [1.918, 8.572, 15.246], [1.917, 2.205, 15.491], [5.764, 2.206, 15.526], [1.917, 5.239, 16.033], [5.765, 5.235, 16.04], [5.766, 11.413, 16.163], [1.917, 11.366, 16.188], [7.686, 3.242, 16.332], [3.842, 3.243, 16.329], [1.917, 15.362, 16.487], [5.765, 15.357, 16.442], [7.677, 7.148, 16.66], [3.852, 7.146, 16.657], [7.674, 13.329, 16.79], [3.855, 13.328, 16.789], [7.681, 0.961, 17.294], [3.848, 0.96, 17.29], [7.692, 9.955, 17.537], [3.837, 9.956, 17.53], [1.919, 7.571, 17.827], [5.764, 7.6, 17.839], [7.689, 5.012, 17.959], [3.838, 5.01, 17.96], [1.92, 2.676, 18.245], [5.761, 2.69, 18.256], [1.914, 11.692, 18.582], [5.768, 11.712, 18.565], [1.925, 14.725, 19.173], [5.756, 14.732, 19.156], [1.919, 5.459, 19.15], [5.762, 5.471, 19.146], [7.689, 12.661, 19.451], [3.84, 12.664, 19.446], [1.92, 9.41, 19.421], [5.761, 9.425, 19.412], [7.686, 1.258, 19.738], [3.842, 1.264, 19.741], [7.692, 7.372, 19.734], [3.836, 7.379, 19.738], [7.686, 10.384, 20.288], [3.842, 10.396, 20.278], [7.687, 4.049, 20.633], [3.841, 4.053, 20.635], [1.914, 1.749, 20.909], [5.768, 1.752, 20.91], [7.685, 14.48, 21.026], [3.842, 14.48, 21.042], [1.92, 12.14, 21.318], [5.761, 12.141, 21.312], [1.922, 5.748, 21.624], [5.759, 5.75, 21.619], [1.88, 8.773, 22.106], [5.801, 8.773, 22.103], [1.908, 14.996, 22.176], [5.773, 14.997, 22.175], [7.687, 6.725, 22.456], [3.84, 6.7, 22.468], [1.918, 3.499, 22.542], [5.764, 3.502, 22.543]]}}, {"contact_face": "(111)", "contact_strains_percent": [2.7, -0.8], "area_angstrom2": 118.4, "formula": "Ni32Sc38Si178", "electron_barrier_eV": 0.22, "hole_barrier_eV": 0.9, "interface_energy_J_per_m2": 1.02, "k_mesh": [4, 2, 1], "largest_force_eV_per_angstrom": 0.058, "relaxation_settled": true, "thickest_mixed_layer_angstrom": 1.2, "contact_atoms": 110, "contact_atoms_over_3.6_angstrom_from_the_semiconductors": 72, "structure_from_the_learned_potential": {"lattice_angstrom": [[-7.693, 0.0, 0.0], [-3.846, -15.386, 0.0], [1.631, 0.558, 37.539]], "species": ["Sc", "Sc", "Si", "Si", "Ni", "Ni", "Sc", "Ni", "Sc", "Ni", "Ni", "Ni", "Sc", "Sc", "Ni", "Ni", "Si", "Si", "Sc", "Si", "Sc", "Si", "Si", "Sc", "Sc", "Si", "Si", "Si", "Si", "Si", "Si", "Sc", "Si", "Si", "Si", "Si", "Si", "Si", "Si", "Si", "Si", "Si", "Si", "Si", "Si", "Si", "Si", "Si", "Si", "Si", "Si", "Si", "Si", "Si", "Si", "Si", "Si", "Si", "Si", "Si", "Si", "Si", "Si", "Si", "Si", "Si", "Si", "Si", "Si", "Si", "Si", "Si", "Si", "Si", "Si", "Si", "Si", "Si", "Si", "Si", "Si", "Si", "Si", "Si", "Si", "Si", "Si", "Si", "Si", "Si", "Si", "Si", "Si", "Si", "Si", "Si", "Si", "Si", "Si", "Si", "Si", "Si", "Si", "Si", "Si", "Si", "Si", "Si", "Si", "Si", "Si", "Si", "Si", "Si", "Si", "Si", "Si", "Si", "Si", "Si", "Si", "Si", "Si", "Si", "Si", "Si", "Si", "Si", "Si", "Si", "Si", "Si", "Si", "Si", "Si", "Si", "Si", "Si", "Si", "Si", "Si", "Si", "Si", "Si", "Si", "Si", "Si", "Si", "Si", "Si", "Si", "Si", "Si", "Si", "Si", "Si", "Si", "Si", "Si", "Si", "Si", "Si", "Si", "Si", "Si", "Si", "Sc", "Si", "Si", "Si", "Sc", "Si", "Si", "Sc", "Sc", "Sc", "Si", "Si", "Si", "Si", "Ni", "Ni", "Sc", "Ni", "Ni", "Sc", "Ni", "Ni", "Sc", "Sc", "Ni", "Ni", "Si", "Si", "Si", "Sc", "Si", "Sc", "Si", "Si", "Sc", "Sc", "Si", "Si", "Ni", "Ni", "Sc", "Sc", "Ni", "Ni", "Ni", "Ni", "Sc", "Sc", "Ni", "Ni", "Si", "Si", "Sc", "Sc", "Si", "Si", "Si", "Si", "Sc", "Sc", "Si", "Si", "Ni", "Ni", "Sc", "Sc", "Ni", "Ni", "Ni", "Ni", "Sc", "Sc", "Ni", "Ni", "Si", "Si", "Sc", "Sc", "Si", "Si", "Si", "Si"], "cartesian_positions_angstrom": [[-6.111, -4.031, -16.279], [-4.189, -11.673, -16.318], [-9.704, -13.429, -16.132], [-3.927, -5.807, -16.045], [-3.27, -3.605, -15.422], [-9.111, -11.296, -15.375], [-6.98, -13.127, -15.202], [-2.674, -7.549, -15.187], [-8.898, -5.388, -15.01], [-4.103, -14.112, -15.044], [-9.006, -15.32, -15.028], [-6.101, -6.449, -14.935], [-2.124, -1.057, -14.966], [-7.942, -8.671, -14.816], [-5.807, -10.378, -14.366], [-7.859, -2.748, -14.185], [-7.228, -0.54, -13.796], [-6.477, -4.553, -13.693], [-3.172, -9.841, -13.67], [-4.664, -12.171, -13.596], [-4.957, -2.256, -13.567], [-7.824, -11.097, -13.562], [-5.664, -8.16, -13.363], [-4.032, -5.633, -13.38], [-9.691, -13.222, -13.4], [-2.293, -3.442, -13.344], [-7.564, -15.077, -13.325], [-5.304, -14.35, -13.053], [-1.939, -7.425, -13.023], [-7.851, -3.795, -11.93], [-7.613, -7.771, -11.811], [-1.846, -1.321, -11.809], [-3.886, -7.775, -11.674], [-3.801, -3.72, -11.508], [-6.868, -0.026, -11.445], [-3.284, -11.644, -11.433], [-8.468, -11.528, -11.361], [-8.307, -15.35, -11.169], [-7.71, -5.763, -10.481], [-3.861, -5.778, -10.294], [-7.825, -9.558, -10.248], [-7.466, -2.029, -10.258], [-3.841, -9.649, -10.245], [-3.717, -13.532, -10.138], [-7.793, -13.384, -10.051], [-3.831, -1.953, -10.01], [-1.885, -5.796, -8.986], [-5.831, -5.749, -8.983], [-5.837, -9.657, -8.95], [-5.74, -13.466, -8.897], [-1.768, -1.894, -8.851], [-9.658, -9.537, -8.798], [-5.741, -1.986, -8.677], [-9.625, -13.427, -8.628], [-5.8, -7.692, -7.587], [-1.889, -3.882, -7.563], [-5.766, -11.541, -7.523], [-5.728, -15.363, -7.491], [-1.948, -7.621, -7.478], [-5.766, -3.946, -7.444], [-9.637, -11.457, -7.406], [-5.758, -0.014, -7.383], [-3.802, -0.009, -6.104], [-7.677, -11.531, -6.119], [-7.693, -7.688, -6.148], [-0.0, 0.0, -6.086], [-3.877, -11.524, -6.104], [-3.89, -7.678, -6.151], [-3.808, -3.86, -6.141], [-7.702, -3.863, -6.124], [-7.693, -13.462, -4.76], [-7.693, -9.616, -4.76], [-7.693, -5.77, -4.76], [-3.846, -13.462, -4.76], [-3.846, -9.616, -4.76], [-3.846, -5.77, -4.76], [-3.846, -1.923, -4.76], [-7.693, -1.923, -4.76], [-1.923, -1.923, -3.4], [-5.77, -13.462, -3.4], [-5.77, -9.616, -3.4], [-5.77, -1.923, -3.4], [-9.616, -13.462, -3.4], [-9.616, -9.616, -3.4], [-1.923, -5.77, -3.4], [-5.77, -5.77, -3.4], [-1.923, 0.0, -2.04], [-5.77, -11.539, -2.04], [-5.77, -7.693, -2.04], [-5.77, 0.0, -2.04], [-9.616, -11.539, -2.04], [-9.616, -7.693, -2.04], [-1.923, -3.846, -2.04], [-5.77, -3.846, -2.04], [-7.693, -3.846, -0.68], [0.0, 0.0, -0.68], [-3.846, -11.539, -0.68], [-3.846, -3.846, -0.68], [-3.846, 0.0, -0.68], [-7.693, -11.539, -0.68], [-7.693, -7.693, -0.68], [-3.846, -7.693, -0.68], [-7.693, -1.923, 0.68], [-3.846, -13.462, 0.68], [-3.846, -9.616, 0.68], [-3.846, -1.923, 0.68], [-7.693, -13.462, 0.68], [-7.693, -9.616, 0.68], [-7.693, -5.77, 0.68], [-3.846, -5.77, 0.68], [-5.77, -5.77, 2.04], [-5.77, -1.923, 2.04], [-9.616, -13.462, 2.04], [-1.923, -5.77, 2.04], [-1.923, -1.923, 2.04], [-5.77, -13.462, 2.04], [-5.77, -9.616, 2.04], [-9.616, -9.616, 2.04], [-5.77, -3.846, 3.4], [-5.77, 0.0, 3.4], [-9.616, -11.539, 3.4], [-1.923, -3.846, 3.4], [-1.923, 0.0, 3.4], [-5.77, -11.539, 3.4], [-5.77, -7.693, 3.4], [-9.616, -7.693, 3.4], [-3.846, -7.693, 4.76], [-3.846, -3.846, 4.76], [-3.846, 0.0, 4.76], [-7.693, -7.693, 4.76], [-7.693, -3.846, 4.76], [0.0, 0.0, 4.76], [-3.846, -11.539, 4.76], [-7.693, -11.539, 4.76], [-3.735, -5.787, 6.138], [-3.932, -1.91, 6.137], [-7.779, -13.494, 6.06], [-7.628, -5.779, 6.131], [-7.82, -1.923, 6.123], [-3.926, -13.43, 6.142], [-3.755, -9.643, 6.141], [-7.597, -9.58, 6.108], [-5.666, -5.871, 7.458], [-5.91, -1.911, 7.455], [-9.67, -13.452, 7.459], [-5.922, -13.467, 7.455], [-9.48, -9.574, 7.484], [-5.666, -9.665, 7.51], [-1.805, -5.766, 7.563], [-2.049, -1.87, 7.552], [-8.876, -11.531, 8.618], [-5.777, -3.911, 8.702], [-6.384, -11.582, 8.794], [-10.053, -15.36, 8.802], [-1.988, -3.803, 8.912], [-5.551, -7.759, 8.908], [-6.158, -15.307, 8.905], [-9.349, -7.7, 8.947], [-7.616, -3.892, 10.094], [-8.242, -15.229, 10.16], [-7.404, -8.394, 10.203], [-4.016, -3.846, 10.218], [-4.604, -12.667, 10.39], [-4.258, -15.012, 10.304], [-3.559, -7.628, 10.345], [-10.209, -11.508, 10.489], [-5.061, -10.021, 10.696], [-4.291, -1.776, 11.519], [-6.799, -2.291, 11.602], [-2.494, -9.446, 11.656], [-7.824, -11.03, 11.669], [-3.943, -5.708, 11.763], [-9.484, -13.422, 11.86], [-2.031, -3.53, 11.978], [-8.883, -6.777, 12.054], [-6.844, -14.45, 12.252], [-7.198, -4.577, 12.343], [-5.453, -12.112, 12.455], [-6.646, -8.265, 12.438], [-0.86, -0.796, 12.441], [-3.968, -13.967, 12.722], [-5.831, -6.163, 13.089], [-4.033, -8.085, 13.413], [-3.065, -1.451, 13.418], [-8.792, -9.094, 13.449], [-5.889, -0.391, 13.477], [-5.942, -10.176, 13.556], [-7.774, -2.634, 13.664], [-3.021, -11.289, 13.635], [-4.936, -3.598, 13.711], [-3.007, -5.49, 13.856], [-8.673, -13.153, 13.947], [-8.014, -10.974, 14.556], [-2.275, -3.303, 14.648], [-9.497, -7.259, 14.824], [-7.777, -5.049, 14.925], [-7.514, -14.945, 14.876], [-5.805, -12.717, 14.965], [-5.078, -5.914, 15.236], [-10.828, -13.606, 15.094], [-1.04, -0.499, 15.173], [-6.845, -8.184, 15.194], [-6.507, -2.166, 15.529], [-4.624, -9.856, 15.468], [-9.669, -15.351, 16.077], [-3.878, -7.682, 16.126], [-3.859, -1.849, 16.42], [-9.634, -9.548, 16.398], [-0.901, -2.911, 16.483], [-6.71, -10.594, 16.484], [-5.721, -4.054, 16.604], [-3.767, -11.743, 16.509], [-2.827, -5.114, 16.685], [-8.591, -12.777, 16.644], [-8.574, -6.982, 16.979], [-6.583, -14.661, 17.002], [-7.815, -4.764, 17.646], [-5.884, -12.442, 17.648], [-5.628, -6.463, 17.908], [-3.703, -14.141, 17.81], [-1.576, -1.081, 17.879], [-7.369, -8.759, 17.901], [-2.985, -7.403, 18.268], [-8.722, -15.071, 18.196], [-6.61, -1.985, 18.268], [-4.694, -9.684, 18.243], [-4.42, -3.686, 18.502], [-10.207, -11.376, 18.462], [-3.713, -1.492, 19.081], [-9.503, -9.187, 19.09], [-1.727, -3.354, 19.449], [-7.477, -11.039, 19.435], [-6.505, -4.397, 19.562], [-4.606, -12.072, 19.569], [-3.617, -5.551, 19.609], [-9.409, -13.245, 19.563], [-8.382, -6.61, 19.654], [-6.44, -14.327, 19.669], [-6.35, -8.439, 19.986], [-0.607, -0.786, 19.981], [-5.7, -6.273, 20.68], [-3.754, -13.978, 20.578], [-3.446, -7.896, 21.141], [-5.411, -0.282, 20.894], [-7.148, -2.573, 20.987], [-5.227, -10.186, 21.002], [-8.494, -8.953, 21.159], [-2.787, -1.24, 21.212]]}, "structure_relaxed_in_r2scan": {"lattice_angstrom": [[-7.693, 0.0, 0.0], [-3.846, -15.386, 0.0], [1.571, 0.565, 37.576]], "species": ["Sc", "Sc", "Si", "Si", "Ni", "Ni", "Sc", "Ni", "Sc", "Ni", "Ni", "Ni", "Sc", "Sc", "Ni", "Ni", "Si", "Si", "Sc", "Si", "Sc", "Si", "Si", "Sc", "Sc", "Si", "Si", "Si", "Si", "Si", "Si", "Sc", "Si", "Si", "Si", "Si", "Si", "Si", "Si", "Si", "Si", "Si", "Si", "Si", "Si", "Si", "Si", "Si", "Si", "Si", "Si", "Si", "Si", "Si", "Si", "Si", "Si", "Si", "Si", "Si", "Si", "Si", "Si", "Si", "Si", "Si", "Si", "Si", "Si", "Si", "Si", "Si", "Si", "Si", "Si", "Si", "Si", "Si", "Si", "Si", "Si", "Si", "Si", "Si", "Si", "Si", "Si", "Si", "Si", "Si", "Si", "Si", "Si", "Si", "Si", "Si", "Si", "Si", "Si", "Si", "Si", "Si", "Si", "Si", "Si", "Si", "Si", "Si", "Si", "Si", "Si", "Si", "Si", "Si", "Si", "Si", "Si", "Si", "Si", "Si", "Si", "Si", "Si", "Si", "Si", "Si", "Si", "Si", "Si", "Si", "Si", "Si", "Si", "Si", "Si", "Si", "Si", "Si", "Si", "Si", "Si", "Si", "Si", "Si", "Si", "Si", "Si", "Si", "Si", "Si", "Si", "Si", "Si", "Si", "Si", "Si", "Si", "Si", "Si", "Si", "Si", "Si", "Si", "Si", "Si", "Si", "Sc", "Si", "Si", "Si", "Sc", "Si", "Si", "Sc", "Sc", "Sc", "Si", "Si", "Si", "Si", "Ni", "Ni", "Sc", "Ni", "Ni", "Sc", "Ni", "Ni", "Sc", "Sc", "Ni", "Ni", "Si", "Si", "Si", "Sc", "Si", "Sc", "Si", "Si", "Sc", "Sc", "Si", "Si", "Ni", "Ni", "Sc", "Sc", "Ni", "Ni", "Ni", "Ni", "Sc", "Sc", "Ni", "Ni", "Si", "Si", "Sc", "Sc", "Si", "Si", "Si", "Si", "Sc", "Sc", "Si", "Si", "Ni", "Ni", "Sc", "Sc", "Ni", "Ni", "Ni", "Ni", "Sc", "Sc", "Ni", "Ni", "Si", "Si", "Sc", "Sc", "Si", "Si", "Si", "Si"], "cartesian_positions_angstrom": [[-6.074, -4.058, -16.303], [-4.181, -11.7, -16.361], [-9.727, -13.48, -16.146], [-3.922, -5.829, -16.074], [-3.196, -3.613, -15.439], [-9.084, -11.307, -15.451], [-6.972, -13.108, -15.219], [-2.672, -7.551, -15.171], [-8.854, -5.402, -15.039], [-4.128, -14.096, -15.007], [-8.908, -15.358, -15.079], [-6.094, -6.484, -14.932], [-2.098, -1.03, -14.991], [-7.936, -8.685, -14.866], [-5.793, -10.393, -14.396], [-7.849, -2.752, -14.243], [-7.204, -0.553, -13.841], [-6.441, -4.546, -13.71], [-3.095, -9.889, -13.687], [-4.675, -12.174, -13.631], [-4.916, -2.268, -13.602], [-7.842, -11.094, -13.581], [-5.657, -8.19, -13.4], [-4.035, -5.637, -13.41], [-9.677, -13.227, -13.446], [-2.276, -3.445, -13.335], [-7.551, -15.069, -13.332], [-5.288, -14.345, -13.022], [-1.927, -7.435, -13.016], [-7.875, -3.842, -11.978], [-7.578, -7.794, -11.831], [-1.85, -1.301, -11.817], [-3.896, -7.798, -11.69], [-3.862, -3.698, -11.516], [-6.885, -0.037, -11.5], [-3.242, -11.642, -11.423], [-8.457, -11.546, -11.375], [-8.346, -15.374, -11.19], [-7.736, -5.778, -10.501], [-3.89, -5.777, -10.315], [-7.812, -9.571, -10.258], [-7.468, -2.068, -10.291], [-3.833, -9.659, -10.237], [-3.72, -13.547, -10.17], [-7.78, -13.415, -10.065], [-3.826, -1.961, -9.997], [-1.909, -5.817, -9.0], [-5.856, -5.75, -8.997], [-5.833, -9.665, -8.948], [-5.732, -13.467, -8.891], [-1.763, -1.914, -8.836], [-9.648, -9.546, -8.804], [-5.754, -1.979, -8.694], [-9.627, -13.432, -8.655], [-5.804, -7.694, -7.602], [-1.895, -3.902, -7.57], [-5.759, -11.542, -7.517], [-5.724, -15.373, -7.494], [-1.959, -7.632, -7.48], [-5.77, -3.945, -7.458], [-9.634, -11.467, -7.419], [-5.768, -0.008, -7.396], [-3.806, -0.01, -6.114], [-7.678, -11.533, -6.122], [-7.694, -7.688, -6.155], [-0.003, 0.003, -6.085], [-3.869, -11.525, -6.104], [-3.899, -7.676, -6.152], [-3.812, -3.863, -6.146], [-7.707, -3.866, -6.129], [-7.693, -13.462, -4.76], [-7.693, -9.616, -4.76], [-7.693, -5.77, -4.76], [-3.846, -13.462, -4.76], [-3.846, -9.616, -4.76], [-3.846, -5.77, -4.76], [-3.846, -1.923, -4.76], [-7.693, -1.923, -4.76], [-1.923, -1.923, -3.4], [-5.77, -13.462, -3.4], [-5.77, -9.616, -3.4], [-5.77, -1.923, -3.4], [-9.616, -13.462, -3.4], [-9.616, -9.616, -3.4], [-1.923, -5.77, -3.4], [-5.77, -5.77, -3.4], [-1.923, 0.0, -2.04], [-5.77, -11.539, -2.04], [-5.77, -7.693, -2.04], [-5.77, 0.0, -2.04], [-9.616, -11.539, -2.04], [-9.616, -7.693, -2.04], [-1.923, -3.846, -2.04], [-5.77, -3.846, -2.04], [-7.693, -3.846, -0.68], [0.0, 0.0, -0.68], [-3.846, -11.539, -0.68], [-3.846, -3.846, -0.68], [-3.846, 0.0, -0.68], [-7.693, -11.539, -0.68], [-7.693, -7.693, -0.68], [-3.846, -7.693, -0.68], [-7.693, -1.923, 0.68], [-3.846, -13.462, 0.68], [-3.846, -9.616, 0.68], [-3.846, -1.923, 0.68], [-7.693, -13.462, 0.68], [-7.693, -9.616, 0.68], [-7.693, -5.77, 0.68], [-3.846, -5.77, 0.68], [-5.77, -5.77, 2.04], [-5.77, -1.923, 2.04], [-9.616, -13.462, 2.04], [-1.923, -5.77, 2.04], [-1.923, -1.923, 2.04], [-5.77, -13.462, 2.04], [-5.77, -9.616, 2.04], [-9.616, -9.616, 2.04], [-5.77, -3.846, 3.4], [-5.77, 0.0, 3.4], [-9.616, -11.539, 3.4], [-1.923, -3.846, 3.4], [-1.923, 0.0, 3.4], [-5.77, -11.539, 3.4], [-5.77, -7.693, 3.4], [-9.616, -7.693, 3.4], [-3.846, -7.693, 4.76], [-3.846, -3.846, 4.76], [-3.846, 0.0, 4.76], [-7.693, -7.693, 4.76], [-7.693, -3.846, 4.76], [0.0, 0.0, 4.76], [-3.846, -11.539, 4.76], [-7.693, -11.539, 4.76], [-3.749, -5.791, 6.135], [-3.916, -1.911, 6.134], [-7.761, -13.495, 6.072], [-7.649, -5.775, 6.135], [-7.787, -1.929, 6.114], [-3.916, -13.428, 6.142], [-3.765, -9.643, 6.142], [-7.616, -9.574, 6.124], [-5.68, -5.86, 7.454], [-5.887, -1.885, 7.468], [-9.663, -13.439, 7.461], [-5.896, -13.465, 7.464], [-9.502, -9.578, 7.514], [-5.675, -9.678, 7.51], [-1.832, -5.783, 7.574], [-2.012, -1.903, 7.52], [-8.847, -11.535, 8.635], [-5.779, -3.893, 8.694], [-6.394, -11.585, 8.817], [-10.017, -15.337, 8.831], [-2.0, -3.811, 8.904], [-5.565, -7.745, 8.906], [-6.069, -15.357, 8.863], [-9.359, -7.694, 8.988], [-7.615, -3.893, 10.09], [-8.128, -15.213, 10.092], [-7.406, -8.453, 10.213], [-4.033, -3.846, 10.231], [-4.535, -12.666, 10.413], [-4.23, -15.016, 10.342], [-3.586, -7.58, 10.389], [-10.191, -11.48, 10.516], [-5.038, -10.036, 10.7], [-4.316, -1.742, 11.524], [-6.816, -2.26, 11.575], [-2.518, -9.437, 11.682], [-7.828, -10.966, 11.692], [-3.955, -5.682, 11.817], [-9.548, -13.346, 11.925], [-2.022, -3.481, 11.99], [-8.879, -6.766, 12.065], [-6.893, -14.402, 12.264], [-7.183, -4.555, 12.325], [-5.495, -12.11, 12.439], [-6.676, -8.284, 12.467], [-0.876, -0.771, 12.46], [-4.011, -13.944, 12.766], [-5.879, -6.171, 13.077], [-4.055, -8.063, 13.425], [-3.091, -1.409, 13.428], [-8.862, -9.042, 13.48], [-5.912, -0.352, 13.486], [-5.9, -10.177, 13.554], [-7.752, -2.605, 13.64], [-3.048, -11.285, 13.636], [-4.933, -3.59, 13.705], [-2.942, -5.42, 13.861], [-8.694, -13.124, 13.997], [-8.01, -10.918, 14.563], [-2.23, -3.242, 14.649], [-9.535, -7.223, 14.868], [-7.762, -5.01, 14.919], [-7.541, -14.94, 14.904], [-5.816, -12.679, 14.974], [-5.046, -5.92, 15.204], [-10.828, -13.611, 15.104], [-1.053, -0.515, 15.195], [-6.863, -8.199, 15.202], [-6.533, -2.193, 15.536], [-4.673, -9.892, 15.498], [-9.707, -15.381, 16.08], [-3.949, -7.72, 16.144], [-3.864, -1.844, 16.455], [-9.668, -9.523, 16.415], [-0.957, -2.868, 16.548], [-6.802, -10.563, 16.547], [-5.638, -4.058, 16.528], [-3.727, -11.753, 16.478], [-2.811, -5.105, 16.662], [-8.586, -12.78, 16.65], [-8.509, -6.908, 16.957], [-6.551, -14.615, 16.986], [-7.775, -4.708, 17.643], [-5.866, -12.398, 17.644], [-5.616, -6.426, 17.9], [-3.688, -14.118, 17.847], [-1.606, -1.049, 17.92], [-7.427, -8.726, 17.931], [-2.963, -7.415, 18.23], [-8.704, -15.099, 18.162], [-6.631, -2.016, 18.272], [-4.731, -9.687, 18.252], [-4.458, -3.729, 18.509], [-10.256, -11.406, 18.467], [-3.754, -1.528, 19.116], [-9.558, -9.221, 19.128], [-1.746, -3.347, 19.473], [-7.522, -11.035, 19.448], [-6.571, -4.381, 19.635], [-4.684, -12.052, 19.61], [-3.556, -5.576, 19.553], [-9.357, -13.259, 19.506], [-8.387, -6.601, 19.646], [-6.453, -14.316, 19.66], [-6.403, -8.412, 20.01], [-0.585, -0.734, 19.982], [-5.688, -6.237, 20.67], [-3.75, -13.915, 20.598], [-3.501, -7.897, 21.142], [-5.429, -0.243, 20.878], [-7.178, -2.546, 21.005], [-5.284, -10.176, 21.009], [-8.555, -8.944, 21.175], [-2.774, -1.245, 21.193]]}}, {"contact_face": "(101)", "contact_strains_percent": [6.9, -1.8], "area_angstrom2": 118.4, "formula": "Ni35Sc37Si180", "electron_barrier_eV": 0.28, "hole_barrier_eV": 0.83, "interface_energy_J_per_m2": 0.9, "rough_electron_barriers_at_the_semiconductors_upper_and_lower_faces_from_the_field_in_its_middle_eV": [0.16, 0.41], "k_mesh": [4, 4, 1], "largest_force_eV_per_angstrom": 0.081, "relaxation_settled": true, "thickest_mixed_layer_angstrom": 0.8, "contact_atoms": 108, "contact_atoms_over_3.6_angstrom_from_the_semiconductors": 72, "structure_from_the_learned_potential": {"lattice_angstrom": [[-7.693, 7.693, 0.0], [-3.846, -11.539, 0.0], [4.756, 1.228, 38.163]], "species": ["Sc", "Sc", "Si", "Sc", "Sc", "Sc", "Si", "Si", "Sc", "Ni", "Ni", "Ni", "Si", "Si", "Ni", "Ni", "Ni", "Si", "Si", "Ni", "Si", "Ni", "Si", "Ni", "Si", "Si", "Ni", "Sc", "Si", "Ni", "Sc", "Sc", "Sc", "Sc", "Sc", "Si", "Si", "Si", "Si", "Si", "Si", "Si", "Si", "Si", "Si", "Si", "Si", "Si", "Si", "Si", "Si", "Si", "Si", "Si", "Si", "Si", "Si", "Si", "Si", "Si", "Si", "Si", "Si", "Si", "Si", "Si", "Si", "Si", "Si", "Si", "Si", "Si", "Si", "Si", "Si", "Si", "Si", "Si", "Si", "Si", "Si", "Si", "Si", "Si", "Si", "Si", "Si", "Si", "Si", "Si", "Si", "Si", "Si", "Si", "Si", "Si", "Si", "Si", "Si", "Si", "Si", "Si", "Si", "Si", "Si", "Si", "Si", "Si", "Si", "Si", "Si", "Si", "Si", "Si", "Si", "Si", "Si", "Si", "Si", "Si", "Si", "Si", "Si", "Si", "Si", "Si", "Si", "Si", "Si", "Si", "Si", "Si", "Si", "Si", "Si", "Si", "Si", "Si", "Si", "Si", "Si", "Si", "Si", "Si", "Si", "Si", "Si", "Si", "Si", "Si", "Si", "Si", "Si", "Si", "Si", "Si", "Si", "Si", "Si", "Si", "Si", "Si", "Si", "Si", "Si", "Si", "Si", "Si", "Si", "Si", "Si", "Sc", "Si", "Si", "Si", "Si", "Si", "Si", "Si", "Si", "Sc", "Sc", "Sc", "Sc", "Sc", "Sc", "Si", "Si", "Si", "Ni", "Ni", "Ni", "Ni", "Ni", "Ni", "Si", "Si", "Si", "Ni", "Ni", "Si", "Si", "Si", "Ni", "Ni", "Ni", "Ni", "Si", "Si", "Sc", "Si", "Sc", "Sc", "Sc", "Sc", "Sc", "Sc", "Sc", "Sc", "Si", "Si", "Si", "Sc", "Sc", "Sc", "Ni", "Ni", "Ni", "Ni", "Ni", "Ni", "Si", "Si", "Si", "Si", "Si", "Si", "Ni", "Ni", "Ni", "Ni", "Ni", "Ni", "Sc", "Sc", "Sc", "Si", "Si", "Si", "Sc", "Sc", "Sc"], "cartesian_positions_angstrom": [[-2.19, -1.192, -15.855], [-4.785, -9.003, -15.792], [-7.377, 5.261, -15.819], [-3.605, -5.062, -15.748], [-7.343, -1.296, -15.87], [-6.027, 2.61, -15.837], [-8.587, 1.486, -15.758], [-9.77, -2.432, -15.728], [-8.612, -5.27, -15.704], [-5.962, -6.286, -15.451], [-4.651, -2.322, -15.472], [-3.386, 1.454, -15.338], [-6.262, -3.884, -15.034], [-5.134, -0.056, -14.997], [-8.899, 3.713, -14.965], [-9.946, -0.173, -14.959], [-11.123, -4.092, -14.86], [-3.735, 3.741, -14.717], [-4.167, -7.106, -13.98], [-7.136, 0.74, -13.902], [-3.071, -3.094, -13.861], [-8.18, -3.186, -13.852], [-1.713, 0.69, -13.749], [-3.439, -0.782, -13.647], [-7.318, 3.009, -13.553], [-8.541, -0.967, -13.361], [-5.889, -8.5, -13.214], [-8.26, 5.707, -13.116], [-9.574, -4.865, -13.108], [-5.426, 4.348, -13.08], [-10.868, -2.183, -12.99], [-6.452, -5.561, -12.943], [-4.767, 1.644, -12.926], [-5.815, -2.0, -12.916], [-2.004, -5.926, -12.812], [-4.073, -3.866, -11.752], [-4.383, -7.665, -11.634], [-7.518, -7.748, -11.644], [-7.266, 0.163, -11.635], [-8.024, -3.701, -11.61], [-3.254, -0.178, -11.448], [-7.025, 3.883, -11.395], [-0.875, 0.063, -11.297], [-3.9, -5.754, -10.314], [-7.649, -5.73, -10.29], [-7.649, -1.802, -10.25], [-3.916, -9.542, -10.203], [-3.832, 1.868, -10.202], [-7.759, 5.803, -10.196], [-3.841, -2.072, -10.174], [-7.602, 1.956, -10.163], [-1.937, -5.766, -8.917], [-9.598, -5.736, -8.932], [-9.609, -1.856, -8.914], [-5.775, -5.71, -8.851], [-5.767, -1.93, -8.829], [-1.95, 1.961, -8.799], [-1.944, -2.038, -8.788], [-5.723, 1.895, -8.776], [-9.598, -3.81, -7.547], [-9.625, 0.026, -7.51], [-5.762, 3.88, -7.51], [-1.923, -0.032, -7.501], [-5.779, -7.642, -7.473], [-5.772, -3.829, -7.458], [-1.93, -3.919, -7.444], [-5.751, -0.024, -7.448], [-3.846, -7.683, -6.127], [-3.852, -3.856, -6.102], [-3.828, -0.007, -6.109], [-7.705, -3.842, -6.127], [-7.699, 0.001, -6.126], [-7.678, 3.837, -6.122], [-3.832, -11.539, -6.15], [-3.855, 3.863, -6.12], [-3.846, -5.77, -4.76], [-3.846, -1.923, -4.76], [-3.846, 1.923, -4.76], [-7.693, -1.923, -4.76], [-7.693, 1.923, -4.76], [-7.693, 5.77, -4.76], [-3.846, -9.616, -4.76], [-7.693, -5.77, -4.76], [-9.616, -1.923, -3.4], [-1.923, -5.77, -3.4], [-1.923, -1.923, -3.4], [-5.77, -5.77, -3.4], [-5.77, -1.923, -3.4], [-5.77, 1.923, -3.4], [-9.616, -5.77, -3.4], [-5.77, -9.616, -3.4], [-9.616, 0.0, -2.04], [-1.923, -3.846, -2.04], [-1.923, 0.0, -2.04], [-5.77, -3.846, -2.04], [-5.77, 0.0, -2.04], [-5.77, 3.846, -2.04], [-9.616, -3.846, -2.04], [-5.77, -7.693, -2.04], [-7.693, -3.846, -0.68], [-7.693, 0.0, -0.68], [-7.693, 3.846, -0.68], [-3.846, -7.693, -0.68], [-3.846, -3.846, -0.68], [-3.846, 0.0, -0.68], [-3.846, 3.846, -0.68], [-3.846, -11.539, -0.68], [-7.693, -1.923, 0.68], [-7.693, 1.923, 0.68], [-7.693, 5.77, 0.68], [-3.846, -5.77, 0.68], [-3.846, -1.923, 0.68], [-3.846, 1.923, 0.68], [-7.693, -5.77, 0.68], [-3.846, -9.616, 0.68], [-5.77, -5.77, 2.04], [-5.77, -1.923, 2.04], [-5.77, 1.923, 2.04], [-9.616, -1.923, 2.04], [-9.616, 1.923, 2.04], [-1.923, -1.923, 2.04], [-5.77, -9.616, 2.04], [-5.77, 5.77, 2.04], [-5.77, -3.846, 3.4], [-5.77, 0.0, 3.4], [-5.77, 3.846, 3.4], [-9.616, 0.0, 3.4], [-1.923, -3.846, 3.4], [-1.923, 0.0, 3.4], [-5.77, -7.693, 3.4], [-9.616, -3.846, 3.4], [-3.846, -7.693, 4.76], [-3.846, -3.846, 4.76], [-3.846, 0.0, 4.76], [-7.693, -3.846, 4.76], [-7.693, 0.0, 4.76], [-7.693, 3.846, 4.76], [-3.846, -11.539, 4.76], [-7.693, -7.693, 4.76], [-3.867, -5.768, 6.15], [-3.841, -1.924, 6.13], [-3.856, 1.915, 6.108], [-7.735, -1.921, 6.119], [-7.698, 1.919, 6.114], [-7.698, 5.771, 6.11], [-3.812, -9.611, 6.116], [-7.667, -5.77, 6.12], [-1.908, 1.912, 7.411], [-9.602, -5.765, 7.428], [-5.807, -1.957, 7.45], [-1.921, -5.756, 7.477], [-5.778, 1.938, 7.476], [-1.914, -1.901, 7.494], [-9.615, -1.9, 7.547], [-5.785, -5.851, 7.566], [-5.806, -0.034, 8.792], [-1.87, 0.058, 8.812], [-1.853, -3.836, 8.828], [-5.739, 3.889, 8.802], [-9.615, -3.894, 8.831], [-5.832, -3.856, 8.862], [-9.643, 0.068, 8.902], [-5.807, -7.848, 8.904], [-3.835, 0.02, 10.103], [-3.788, -3.868, 10.15], [-7.609, 3.967, 10.202], [-7.69, 0.128, 10.244], [-11.501, -3.847, 10.24], [-3.909, 3.66, 10.264], [-3.884, -7.764, 10.278], [-7.784, -3.968, 10.32], [-5.819, -2.053, 10.928], [-4.619, -5.74, 11.282], [-3.129, -1.844, 11.321], [-8.462, -1.811, 11.468], [-7.04, -6.026, 11.572], [-7.414, 2.113, 11.572], [-10.856, -1.987, 11.594], [-4.473, 1.686, 11.642], [-7.503, 5.829, 11.684], [-5.697, 3.828, 13.013], [-1.839, -0.119, 13.034], [-3.137, -4.059, 13.096], [-7.004, -0.077, 13.126], [-8.242, -4.014, 13.144], [-4.401, -7.772, 13.205], [-4.405, -1.224, 13.252], [-2.985, 2.683, 13.363], [-5.565, -5.023, 13.483], [-9.474, -1.295, 13.473], [-8.111, 2.551, 13.668], [-6.852, 6.405, 13.725], [-7.093, -6.623, 13.85], [-4.442, 1.023, 13.895], [-5.76, -2.843, 14.018], [-8.542, 4.862, 14.0], [-9.738, 1.0, 14.029], [-11.106, -2.834, 14.045], [-2.874, -1.98, 14.943], [-5.385, -9.684, 15.0], [-7.78, -2.042, 15.042], [-6.407, 1.812, 15.043], [-9.014, -5.908, 15.065], [-4.039, -5.843, 15.069], [-6.876, 4.117, 15.521], [-9.437, -3.601, 15.571], [-8.098, 0.282, 15.606], [-3.0, 0.277, 15.804], [-4.275, -3.597, 15.83], [-4.162, 3.043, 15.893], [-5.537, -7.419, 15.842], [-5.461, -0.833, 15.899], [-6.759, -4.701, 15.982], [-2.875, -8.594, 15.96], [-1.64, -4.749, 15.968], [-0.41, -0.892, 15.975], [-2.945, -1.988, 17.703], [-4.19, -5.814, 17.751], [-5.49, -9.663, 17.7], [-9.193, 0.715, 17.781], [-10.488, -3.139, 17.737], [-7.935, 4.559, 17.737], [-6.748, 1.857, 17.815], [-8.031, -1.994, 17.832], [-9.323, -5.853, 17.827], [-4.076, 0.762, 17.929], [-5.35, -3.09, 17.98], [-6.623, -6.938, 17.971], [-0.361, -0.896, 18.655], [-1.625, -4.758, 18.685], [-2.892, -8.6, 18.672], [-5.626, -0.845, 18.663], [-6.897, -4.698, 18.716], [-4.364, 2.996, 18.646], [-2.452, -0.062, 19.559], [-3.722, -3.929, 19.65], [-4.976, -7.78, 19.599], [-7.696, -0.022, 19.643], [-9.003, -3.849, 19.595], [-6.465, 3.839, 19.636], [-4.002, -1.678, 20.288], [-5.259, -5.563, 20.377], [-2.73, 2.187, 20.286], [-1.325, -2.761, 20.421], [-2.597, -6.626, 20.539], [-3.885, -10.448, 20.433], [-6.563, 6.085, 20.53], [-7.836, 2.197, 20.542], [-9.117, -1.616, 20.555], [-5.153, 1.059, 20.538], [-6.415, -2.767, 20.57], [-7.769, -6.659, 20.524]]}, "structure_relaxed_in_r2scan": {"lattice_angstrom": [[-7.693, 7.693, 0.0], [-3.846, -11.539, 0.0], [4.787, 1.266, 38.155]], "species": ["Sc", "Sc", "Si", "Sc", "Sc", "Sc", "Si", "Si", "Sc", "Ni", "Ni", "Ni", "Si", "Si", "Ni", "Ni", "Ni", "Si", "Si", "Ni", "Si", "Ni", "Si", "Ni", "Si", "Si", "Ni", "Sc", "Si", "Ni", "Sc", "Sc", "Sc", "Sc", "Sc", "Si", "Si", "Si", "Si", "Si", "Si", "Si", "Si", "Si", "Si", "Si", "Si", "Si", "Si", "Si", "Si", "Si", "Si", "Si", "Si", "Si", "Si", "Si", "Si", "Si", "Si", "Si", "Si", "Si", "Si", "Si", "Si", "Si", "Si", "Si", "Si", "Si", "Si", "Si", "Si", "Si", "Si", "Si", "Si", "Si", "Si", "Si", "Si", "Si", "Si", "Si", "Si", "Si", "Si", "Si", "Si", "Si", "Si", "Si", "Si", "Si", "Si", "Si", "Si", "Si", "Si", "Si", "Si", "Si", "Si", "Si", "Si", "Si", "Si", "Si", "Si", "Si", "Si", "Si", "Si", "Si", "Si", "Si", "Si", "Si", "Si", "Si", "Si", "Si", "Si", "Si", "Si", "Si", "Si", "Si", "Si", "Si", "Si", "Si", "Si", "Si", "Si", "Si", "Si", "Si", "Si", "Si", "Si", "Si", "Si", "Si", "Si", "Si", "Si", "Si", "Si", "Si", "Si", "Si", "Si", "Si", "Si", "Si", "Si", "Si", "Si", "Si", "Si", "Si", "Si", "Si", "Si", "Si", "Si", "Si", "Si", "Sc", "Si", "Si", "Si", "Si", "Si", "Si", "Si", "Si", "Sc", "Sc", "Sc", "Sc", "Sc", "Sc", "Si", "Si", "Si", "Ni", "Ni", "Ni", "Ni", "Ni", "Ni", "Si", "Si", "Si", "Ni", "Ni", "Si", "Si", "Si", "Ni", "Ni", "Ni", "Ni", "Si", "Si", "Sc", "Si", "Sc", "Sc", "Sc", "Sc", "Sc", "Sc", "Sc", "Sc", "Si", "Si", "Si", "Sc", "Sc", "Sc", "Ni", "Ni", "Ni", "Ni", "Ni", "Ni", "Si", "Si", "Si", "Si", "Si", "Si", "Ni", "Ni", "Ni", "Ni", "Ni", "Ni", "Sc", "Sc", "Sc", "Si", "Si", "Si", "Sc", "Sc", "Sc"], "cartesian_positions_angstrom": [[-2.198, -1.21, -15.853], [-4.782, -9.01, -15.782], [-7.38, 5.229, -15.808], [-3.607, -5.056, -15.739], [-7.328, -1.313, -15.866], [-6.034, 2.586, -15.819], [-8.581, 1.447, -15.714], [-9.732, -2.497, -15.677], [-8.62, -5.291, -15.688], [-5.929, -6.333, -15.466], [-4.624, -2.361, -15.489], [-3.357, 1.418, -15.352], [-6.251, -3.912, -15.028], [-5.098, -0.08, -14.999], [-8.91, 3.698, -14.953], [-9.934, -0.223, -14.965], [-11.168, -4.12, -14.917], [-3.712, 3.719, -14.73], [-4.138, -7.125, -13.974], [-7.109, 0.734, -13.905], [-3.07, -3.084, -13.833], [-8.127, -3.172, -13.856], [-1.662, 0.655, -13.788], [-3.412, -0.783, -13.623], [-7.316, 3.015, -13.538], [-8.526, -0.962, -13.342], [-5.872, -8.493, -13.237], [-8.264, 5.692, -13.112], [-9.592, -4.834, -13.123], [-5.404, 4.364, -13.087], [-10.856, -2.207, -12.998], [-6.438, -5.545, -12.929], [-4.758, 1.637, -12.925], [-5.764, -1.98, -12.923], [-1.989, -5.956, -12.792], [-4.071, -3.862, -11.729], [-4.37, -7.667, -11.644], [-7.513, -7.747, -11.637], [-7.212, 0.187, -11.628], [-8.044, -3.681, -11.62], [-3.32, -0.191, -11.408], [-6.963, 3.894, -11.398], [-0.942, 0.063, -11.311], [-3.923, -5.763, -10.309], [-7.661, -5.723, -10.301], [-7.66, -1.797, -10.26], [-3.93, -9.551, -10.203], [-3.848, 1.876, -10.185], [-7.77, 5.802, -10.202], [-3.856, -2.092, -10.136], [-7.597, 1.98, -10.167], [-1.942, -5.758, -8.925], [-9.61, -5.736, -8.936], [-9.618, -1.852, -8.917], [-5.79, -5.701, -8.848], [-5.788, -1.936, -8.82], [-1.957, 1.955, -8.8], [-1.941, -2.031, -8.783], [-5.733, 1.904, -8.761], [-9.595, -3.81, -7.552], [-9.633, 0.03, -7.514], [-5.769, 3.888, -7.5], [-1.923, -0.027, -7.501], [-5.787, -7.644, -7.48], [-5.782, -3.83, -7.446], [-1.928, -3.914, -7.442], [-5.755, -0.023, -7.444], [-3.853, -7.68, -6.128], [-3.854, -3.854, -6.104], [-3.828, -0.008, -6.109], [-7.712, -3.843, -6.121], [-7.705, 0.002, -6.127], [-7.681, 3.839, -6.117], [-3.83, -11.538, -6.152], [-3.858, 3.865, -6.12], [-3.846, -5.77, -4.76], [-3.846, -1.923, -4.76], [-3.846, 1.923, -4.76], [-7.693, -1.923, -4.76], [-7.693, 1.923, -4.76], [-7.693, 5.77, -4.76], [-3.846, -9.616, -4.76], [-7.693, -5.77, -4.76], [-9.616, -1.923, -3.4], [-1.923, -5.77, -3.4], [-1.923, -1.923, -3.4], [-5.77, -5.77, -3.4], [-5.77, -1.923, -3.4], [-5.77, 1.923, -3.4], [-9.616, -5.77, -3.4], [-5.77, -9.616, -3.4], [-9.616, 0.0, -2.04], [-1.923, -3.846, -2.04], [-1.923, 0.0, -2.04], [-5.77, -3.846, -2.04], [-5.77, 0.0, -2.04], [-5.77, 3.846, -2.04], [-9.616, -3.846, -2.04], [-5.77, -7.693, -2.04], [-7.693, -3.846, -0.68], [-7.693, 0.0, -0.68], [-7.693, 3.846, -0.68], [-3.846, -7.693, -0.68], [-3.846, -3.846, -0.68], [-3.846, 0.0, -0.68], [-3.846, 3.846, -0.68], [-3.846, -11.539, -0.68], [-7.693, -1.923, 0.68], [-7.693, 1.923, 0.68], [-7.693, 5.77, 0.68], [-3.846, -5.77, 0.68], [-3.846, -1.923, 0.68], [-3.846, 1.923, 0.68], [-7.693, -5.77, 0.68], [-3.846, -9.616, 0.68], [-5.77, -5.77, 2.04], [-5.77, -1.923, 2.04], [-5.77, 1.923, 2.04], [-9.616, -1.923, 2.04], [-9.616, 1.923, 2.04], [-1.923, -1.923, 2.04], [-5.77, -9.616, 2.04], [-5.77, 5.77, 2.04], [-5.77, -3.846, 3.4], [-5.77, 0.0, 3.4], [-5.77, 3.846, 3.4], [-9.616, 0.0, 3.4], [-1.923, -3.846, 3.4], [-1.923, 0.0, 3.4], [-5.77, -7.693, 3.4], [-9.616, -3.846, 3.4], [-3.846, -7.693, 4.76], [-3.846, -3.846, 4.76], [-3.846, 0.0, 4.76], [-7.693, -3.846, 4.76], [-7.693, 0.0, 4.76], [-7.693, 3.846, 4.76], [-3.846, -11.539, 4.76], [-7.693, -7.693, 4.76], [-3.867, -5.769, 6.149], [-3.841, -1.929, 6.137], [-3.851, 1.916, 6.104], [-7.73, -1.926, 6.123], [-7.699, 1.92, 6.114], [-7.703, 5.769, 6.116], [-3.8, -9.61, 6.113], [-7.667, -5.77, 6.116], [-1.898, 1.914, 7.394], [-9.599, -5.772, 7.422], [-5.807, -1.972, 7.459], [-1.922, -5.764, 7.477], [-5.773, 1.951, 7.471], [-1.919, -1.903, 7.511], [-9.608, -1.91, 7.552], [-5.79, -5.86, 7.564], [-5.823, -0.021, 8.768], [-1.885, 0.074, 8.81], [-1.854, -3.851, 8.839], [-5.727, 3.892, 8.81], [-9.615, -3.909, 8.827], [-5.829, -3.896, 8.88], [-9.629, 0.06, 8.905], [-5.797, -7.851, 8.891], [-3.848, 0.061, 10.09], [-3.783, -3.876, 10.152], [-7.603, 3.963, 10.2], [-7.68, 0.113, 10.248], [-11.51, -3.846, 10.225], [-3.889, 3.653, 10.268], [-3.879, -7.775, 10.255], [-7.811, -3.953, 10.337], [-5.819, -2.004, 10.835], [-4.632, -5.758, 11.256], [-3.191, -1.793, 11.342], [-8.471, -1.862, 11.435], [-7.023, -6.051, 11.598], [-7.32, 2.095, 11.556], [-10.892, -2.007, 11.597], [-4.537, 1.697, 11.637], [-7.458, 5.83, 11.664], [-5.735, 3.868, 13.045], [-1.846, -0.106, 13.029], [-3.125, -4.057, 13.086], [-7.054, -0.105, 13.129], [-8.238, -4.02, 13.168], [-4.395, -7.755, 13.192], [-4.466, -1.195, 13.239], [-2.99, 2.678, 13.365], [-5.55, -5.027, 13.505], [-9.505, -1.302, 13.398], [-8.118, 2.577, 13.616], [-6.888, 6.427, 13.71], [-7.104, -6.625, 13.867], [-4.468, 1.035, 13.902], [-5.778, -2.854, 14.045], [-8.549, 4.855, 13.998], [-9.702, 0.975, 14.001], [-11.123, -2.815, 14.051], [-2.873, -1.966, 14.944], [-5.385, -9.653, 15.029], [-7.839, -2.011, 15.035], [-6.46, 1.826, 15.047], [-9.041, -5.899, 15.088], [-4.02, -5.851, 15.07], [-6.91, 4.125, 15.56], [-9.467, -3.59, 15.621], [-8.108, 0.292, 15.688], [-3.023, 0.3, 15.758], [-4.278, -3.6, 15.803], [-4.178, 3.051, 15.897], [-5.563, -7.395, 15.809], [-5.466, -0.865, 15.866], [-6.771, -4.694, 15.998], [-2.859, -8.592, 15.952], [-1.618, -4.797, 15.968], [-0.403, -0.909, 15.972], [-2.952, -1.967, 17.699], [-4.198, -5.803, 17.758], [-5.503, -9.622, 17.703], [-9.196, 0.701, 17.814], [-10.499, -3.147, 17.766], [-7.936, 4.543, 17.761], [-6.743, 1.863, 17.838], [-8.041, -1.982, 17.843], [-9.329, -5.829, 17.842], [-4.084, 0.739, 17.874], [-5.342, -3.108, 17.954], [-6.627, -6.954, 17.94], [-0.421, -0.903, 18.621], [-1.641, -4.777, 18.683], [-2.938, -8.604, 18.646], [-5.601, -0.86, 18.655], [-6.873, -4.723, 18.733], [-4.336, 2.97, 18.656], [-2.455, -0.024, 19.543], [-3.701, -3.905, 19.645], [-4.974, -7.757, 19.611], [-7.631, 0.004, 19.66], [-8.934, -3.817, 19.618], [-6.409, 3.854, 19.646], [-3.979, -1.65, 20.301], [-5.243, -5.521, 20.389], [-2.701, 2.214, 20.337], [-1.292, -2.753, 20.42], [-2.57, -6.628, 20.528], [-3.853, -10.443, 20.415], [-6.53, 6.111, 20.496], [-7.798, 2.22, 20.543], [-9.088, -1.587, 20.532], [-5.109, 1.042, 20.538], [-6.373, -2.767, 20.556], [-7.734, -6.687, 20.535]]}}, {"contact_face": "(111)", "contact_strains_percent": [5.6, -3.6], "area_angstrom2": 118.4, "formula": "Ni32Sc39Si184", "electron_barrier_eV": 0.12, "hole_barrier_eV": 1.0, "interface_energy_J_per_m2": 0.94, "k_mesh": [4, 2, 1], "largest_force_eV_per_angstrom": 0.116, "relaxation_settled": true, "thickest_mixed_layer_angstrom": 0.0, "contact_atoms": 111, "contact_atoms_over_3.6_angstrom_from_the_semiconductors": 76, "structure_from_the_learned_potential": {"lattice_angstrom": [[-7.693, 0.0, 0.0], [-3.846, -15.386, 0.0], [-2.344, 2.832, 38.863]], "species": ["Si", "Si", "Ni", "Ni", "Ni", "Sc", "Sc", "Ni", "Ni", "Sc", "Sc", "Ni", "Ni", "Ni", "Si", "Si", "Si", "Sc", "Sc", "Si", "Si", "Sc", "Si", "Sc", "Si", "Si", "Si", "Sc", "Si", "Si", "Si", "Si", "Si", "Si", "Si", "Si", "Si", "Si", "Si", "Si", "Si", "Si", "Si", "Si", "Si", "Si", "Si", "Si", "Si", "Si", "Si", "Si", "Si", "Si", "Si", "Si", "Si", "Si", "Si", "Si", "Si", "Si", "Si", "Si", "Si", "Si", "Si", "Si", "Si", "Si", "Si", "Si", "Si", "Si", "Si", "Si", "Si", "Si", "Si", "Si", "Si", "Si", "Si", "Si", "Si", "Si", "Si", "Si", "Si", "Si", "Si", "Si", "Si", "Si", "Si", "Si", "Si", "Si", "Si", "Si", "Si", "Si", "Si", "Si", "Si", "Si", "Si", "Si", "Si", "Si", "Si", "Si", "Si", "Si", "Si", "Si", "Si", "Si", "Si", "Si", "Si", "Si", "Si", "Si", "Si", "Si", "Si", "Si", "Si", "Si", "Si", "Si", "Si", "Si", "Si", "Si", "Si", "Si", "Si", "Si", "Si", "Si", "Si", "Si", "Si", "Si", "Si", "Si", "Si", "Si", "Si", "Si", "Si", "Si", "Si", "Si", "Si", "Si", "Si", "Si", "Si", "Si", "Si", "Si", "Si", "Si", "Si", "Si", "Si", "Sc", "Si", "Si", "Sc", "Si", "Si", "Sc", "Si", "Sc", "Si", "Si", "Sc", "Sc", "Si", "Si", "Si", "Ni", "Ni", "Ni", "Sc", "Sc", "Ni", "Sc", "Ni", "Sc", "Ni", "Ni", "Ni", "Si", "Si", "Sc", "Sc", "Si", "Si", "Si", "Si", "Sc", "Sc", "Si", "Si", "Ni", "Ni", "Sc", "Sc", "Ni", "Ni", "Ni", "Ni", "Sc", "Sc", "Ni", "Ni", "Si", "Si", "Sc", "Sc", "Si", "Si", "Si", "Si", "Sc", "Sc", "Si", "Si", "Ni", "Ni", "Sc", "Sc", "Ni", "Ni", "Ni", "Ni", "Sc", "Sc", "Ni", "Ni", "Si", "Si", "Sc", "Sc", "Si", "Si", "Si", "Si", "Sc", "Sc"], "cartesian_positions_angstrom": [[-7.446, -5.989, -15.998], [-9.285, -13.588, -16.026], [-7.388, -14.79, -15.448], [-5.583, -7.251, -15.25], [-7.663, -3.793, -15.095], [-5.9, -0.992, -15.061], [-7.887, -8.689, -15.012], [-9.551, -11.431, -14.995], [-3.546, -13.638, -14.9], [-1.417, -1.31, -14.766], [-3.378, -8.921, -14.805], [-1.724, -6.147, -14.741], [-5.679, -10.196, -14.405], [-3.768, -2.745, -14.041], [-3.825, -11.539, -13.81], [-7.622, -11.214, -13.708], [-1.794, -3.939, -13.575], [-3.985, -5.781, -13.503], [-5.791, -13.476, -13.556], [-3.698, -0.478, -13.52], [-5.866, -3.597, -13.429], [-7.289, -5.881, -13.304], [-11.227, -15.166, -13.266], [-9.026, -13.489, -13.216], [-5.644, -8.183, -13.133], [-9.472, -7.689, -12.997], [-3.751, -3.63, -11.865], [-5.721, -1.357, -11.893], [-7.76, -3.69, -11.814], [-3.759, -7.82, -11.658], [-7.553, -7.876, -11.594], [-4.515, -11.618, -11.514], [-7.025, -11.574, -11.462], [-7.041, -15.33, -11.301], [-4.579, -15.307, -11.251], [-3.828, -5.706, -10.45], [-7.603, -5.73, -10.38], [-3.894, -9.692, -10.246], [-7.81, -1.967, -10.172], [-7.607, -9.696, -10.152], [-3.714, -1.979, -10.144], [-7.675, -13.41, -10.116], [-3.992, -13.405, -10.058], [-1.89, -5.777, -9.038], [-5.709, -5.726, -8.979], [-9.621, -9.695, -8.915], [-5.766, -1.91, -8.888], [-9.664, -13.453, -8.847], [-5.73, -9.562, -8.77], [-1.908, -1.993, -8.679], [-5.831, -13.406, -8.646], [-9.608, -7.699, -7.602], [-5.751, -3.857, -7.541], [-9.626, -15.38, -7.501], [-5.741, -7.606, -7.504], [-9.626, -11.547, -7.472], [-1.907, -3.967, -7.471], [-1.942, -0.007, -7.403], [-5.785, -11.467, -7.381], [-3.879, -0.008, -6.102], [-7.721, -11.527, -6.089], [-7.697, -7.678, -6.166], [0.009, -0.004, -6.107], [-3.839, -11.536, -6.093], [-3.814, -7.678, -6.153], [-3.845, -3.859, -6.134], [-7.666, -3.862, -6.135], [-7.693, -13.462, -4.76], [-7.693, -9.616, -4.76], [-7.693, -5.77, -4.76], [-3.846, -13.462, -4.76], [-3.846, -9.616, -4.76], [-3.846, -5.77, -4.76], [-3.846, -1.923, -4.76], [-7.693, -1.923, -4.76], [-1.923, -1.923, -3.4], [-5.77, -13.462, -3.4], [-5.77, -9.616, -3.4], [-5.77, -1.923, -3.4], [-9.616, -13.462, -3.4], [-9.616, -9.616, -3.4], [-1.923, -5.77, -3.4], [-5.77, -5.77, -3.4], [-1.923, 0.0, -2.04], [-5.77, -11.539, -2.04], [-5.77, -7.693, -2.04], [-5.77, 0.0, -2.04], [-9.616, -11.539, -2.04], [-9.616, -7.693, -2.04], [-1.923, -3.846, -2.04], [-5.77, -3.846, -2.04], [-7.693, -3.846, -0.68], [0.0, 0.0, -0.68], [-3.846, -11.539, -0.68], [-3.846, -3.846, -0.68], [-3.846, 0.0, -0.68], [-7.693, -11.539, -0.68], [-7.693, -7.693, -0.68], [-3.846, -7.693, -0.68], [-7.693, -1.923, 0.68], [-3.846, -13.462, 0.68], [-3.846, -9.616, 0.68], [-3.846, -1.923, 0.68], [-7.693, -13.462, 0.68], [-7.693, -9.616, 0.68], [-7.693, -5.77, 0.68], [-3.846, -5.77, 0.68], [-5.77, -5.77, 2.04], [-5.77, -1.923, 2.04], [-9.616, -13.462, 2.04], [-1.923, -5.77, 2.04], [-1.923, -1.923, 2.04], [-5.77, -13.462, 2.04], [-5.77, -9.616, 2.04], [-9.616, -9.616, 2.04], [-5.77, -3.846, 3.4], [-5.77, 0.0, 3.4], [-9.616, -11.539, 3.4], [-1.923, -3.846, 3.4], [-1.923, 0.0, 3.4], [-5.77, -11.539, 3.4], [-5.77, -7.693, 3.4], [-9.616, -7.693, 3.4], [-3.846, -7.693, 4.76], [-3.846, -3.846, 4.76], [-3.846, 0.0, 4.76], [-7.693, -7.693, 4.76], [-7.693, -3.846, 4.76], [0.0, 0.0, 4.76], [-3.846, -11.539, 4.76], [-7.693, -11.539, 4.76], [-3.839, -5.758, 6.14], [-3.845, -1.94, 6.148], [-7.691, -13.464, 6.085], [-7.715, -5.755, 6.143], [-7.717, -1.941, 6.158], [-3.836, -13.471, 6.08], [-3.844, -9.608, 6.111], [-7.684, -9.61, 6.113], [-5.759, -13.513, 7.399], [-9.612, -13.424, 7.422], [-9.611, -9.565, 7.454], [-5.776, -5.672, 7.479], [-5.759, -9.663, 7.476], [-5.776, -2.015, 7.504], [-1.935, -5.752, 7.556], [-1.947, -1.975, 7.575], [-5.773, -7.64, 8.699], [-5.79, -0.013, 8.686], [-9.579, -11.48, 8.754], [-5.718, -11.662, 8.775], [-5.83, -15.355, 8.856], [-9.614, -7.699, 8.915], [-1.966, -3.886, 9.002], [-5.785, -3.856, 9.04], [-11.492, -15.353, 10.093], [-7.655, -11.61, 10.092], [-3.775, -11.604, 10.146], [-3.979, -7.654, 10.185], [-7.847, -15.337, 10.169], [-7.555, -7.655, 10.199], [-7.759, -3.898, 10.39], [-3.847, -3.915, 10.455], [-6.964, -9.721, 11.27], [-4.449, -9.704, 11.367], [-10.834, -13.488, 11.436], [-8.386, -13.357, 11.509], [-7.781, -1.744, 11.582], [-3.931, -1.781, 11.643], [-5.847, -14.441, 11.855], [-7.587, -5.91, 11.848], [-3.927, -5.96, 11.88], [-9.641, -8.163, 11.932], [-5.879, -1.82, 13.032], [-2.022, -1.467, 13.132], [-10.099, -11.324, 13.31], [-7.915, -9.664, 13.331], [-8.023, -3.69, 13.338], [-1.772, -5.941, 13.483], [-3.965, -9.019, 13.569], [-5.695, -11.314, 13.612], [-3.682, -3.777, 13.529], [-3.856, -13.578, 13.677], [-5.868, -5.592, 13.623], [-7.694, -13.311, 13.8], [-3.882, -6.753, 14.072], [-5.809, -14.666, 14.394], [-5.924, -3.352, 14.78], [-4.268, -0.558, 14.844], [-6.209, -8.182, 14.853], [-7.937, -11.236, 14.951], [-7.464, -0.767, 15.028], [-9.633, -13.445, 15.105], [-9.439, -8.504, 15.116], [-7.671, -5.708, 15.153], [-2.068, -2.243, 15.28], [-4.092, -10.063, 15.531], [-7.894, -3.498, 16.03], [-9.888, -11.28, 16.106], [-4.328, -13.073, 16.305], [-2.353, -5.35, 16.18], [-6.05, -10.809, 16.343], [-4.035, -3.05, 16.221], [-3.894, -7.766, 16.498], [-1.938, -0.127, 16.602], [-5.525, -5.408, 16.532], [-7.488, -13.216, 16.658], [-7.73, -7.206, 16.901], [-9.658, -14.945, 16.913], [-5.858, -8.541, 17.416], [-3.935, -0.86, 17.51], [-8.134, -10.0, 17.846], [-6.178, -2.278, 17.829], [-9.84, -12.746, 17.913], [-7.9, -4.969, 17.848], [-2.047, -7.592, 17.968], [-3.936, -15.315, 18.053], [-3.737, -10.298, 18.112], [-1.791, -2.579, 18.06], [-5.994, -11.802, 18.468], [-4.043, -4.043, 18.369], [-4.113, -13.092, 19.054], [-2.197, -5.352, 18.964], [-6.267, -14.865, 19.29], [-4.374, -7.13, 19.223], [-7.971, -12.518, 19.348], [-6.045, -4.771, 19.263], [-5.859, -9.54, 19.576], [-3.939, -1.886, 19.64], [-7.561, -7.183, 19.624], [-9.46, -14.921, 19.7], [-9.715, -8.964, 19.866], [-7.789, -1.306, 19.944], [-7.838, -10.258, 20.454], [-5.94, -2.606, 20.532], [-10.096, -11.76, 20.82], [-8.196, -4.079, 20.835], [-4.088, -14.45, 20.964], [-2.202, -6.739, 20.85], [-3.99, -9.321, 21.005], [-2.087, -1.686, 21.058], [-5.685, -12.049, 21.072], [-3.81, -4.383, 21.064], [-7.965, -13.513, 21.516], [-6.042, -5.817, 21.386], [-6.101, -14.843, 22.026], [-4.168, -7.121, 22.006], [-4.456, -1.251, 22.378], [-6.347, -8.835, 22.252], [-9.928, -14.281, 22.436], [-8.046, -6.526, 22.289], [-7.771, -11.261, 22.574], [-5.956, -3.618, 22.662], [-9.487, -8.985, 22.604], [-7.632, -1.314, 22.725]]}, "structure_relaxed_in_r2scan": {"lattice_angstrom": [[-7.693, 0.0, 0.0], [-3.846, -15.386, 0.0], [-2.352, 2.931, 38.894]], "species": ["Si", "Si", "Ni", "Ni", "Ni", "Sc", "Sc", "Ni", "Ni", "Sc", "Sc", "Ni", "Ni", "Ni", "Si", "Si", "Si", "Sc", "Sc", "Si", "Si", "Sc", "Si", "Sc", "Si", "Si", "Si", "Sc", "Si", "Si", "Si", "Si", "Si", "Si", "Si", "Si", "Si", "Si", "Si", "Si", "Si", "Si", "Si", "Si", "Si", "Si", "Si", "Si", "Si", "Si", "Si", "Si", "Si", "Si", "Si", "Si", "Si", "Si", "Si", "Si", "Si", "Si", "Si", "Si", "Si", "Si", "Si", "Si", "Si", "Si", "Si", "Si", "Si", "Si", "Si", "Si", "Si", "Si", "Si", "Si", "Si", "Si", "Si", "Si", "Si", "Si", "Si", "Si", "Si", "Si", "Si", "Si", "Si", "Si", "Si", "Si", "Si", "Si", "Si", "Si", "Si", "Si", "Si", "Si", "Si", "Si", "Si", "Si", "Si", "Si", "Si", "Si", "Si", "Si", "Si", "Si", "Si", "Si", "Si", "Si", "Si", "Si", "Si", "Si", "Si", "Si", "Si", "Si", "Si", "Si", "Si", "Si", "Si", "Si", "Si", "Si", "Si", "Si", "Si", "Si", "Si", "Si", "Si", "Si", "Si", "Si", "Si", "Si", "Si", "Si", "Si", "Si", "Si", "Si", "Si", "Si", "Si", "Si", "Si", "Si", "Si", "Si", "Si", "Si", "Si", "Si", "Si", "Si", "Si", "Sc", "Si", "Si", "Sc", "Si", "Si", "Sc", "Si", "Sc", "Si", "Si", "Sc", "Sc", "Si", "Si", "Si", "Ni", "Ni", "Ni", "Sc", "Sc", "Ni", "Sc", "Ni", "Sc", "Ni", "Ni", "Ni", "Si", "Si", "Sc", "Sc", "Si", "Si", "Si", "Si", "Sc", "Sc", "Si", "Si", "Ni", "Ni", "Sc", "Sc", "Ni", "Ni", "Ni", "Ni", "Sc", "Sc", "Ni", "Ni", "Si", "Si", "Sc", "Sc", "Si", "Si", "Si", "Si", "Sc", "Sc", "Si", "Si", "Ni", "Ni", "Sc", "Sc", "Ni", "Ni", "Ni", "Ni", "Sc", "Sc", "Ni", "Ni", "Si", "Si", "Sc", "Sc", "Si", "Si", "Si", "Si", "Sc", "Sc"], "cartesian_positions_angstrom": [[-7.459, -6.025, -16.02], [-9.305, -13.595, -16.033], [-7.398, -14.86, -15.485], [-5.607, -7.285, -15.258], [-7.676, -3.857, -15.138], [-5.893, -0.989, -15.133], [-7.9, -8.732, -15.056], [-9.559, -11.447, -14.966], [-3.574, -13.654, -14.905], [-1.424, -1.356, -14.741], [-3.377, -8.988, -14.827], [-1.736, -6.159, -14.74], [-5.677, -10.191, -14.406], [-3.791, -2.766, -14.01], [-3.838, -11.57, -13.835], [-7.609, -11.263, -13.728], [-1.795, -3.982, -13.607], [-3.988, -5.803, -13.51], [-5.812, -13.532, -13.55], [-3.717, -0.508, -13.534], [-5.9, -3.614, -13.493], [-7.28, -5.904, -13.33], [-11.199, -15.178, -13.279], [-9.02, -13.502, -13.232], [-5.643, -8.218, -13.158], [-9.466, -7.736, -13.012], [-3.652, -3.63, -11.846], [-5.724, -1.415, -11.937], [-7.759, -3.696, -11.824], [-3.763, -7.82, -11.667], [-7.558, -7.863, -11.587], [-4.533, -11.6, -11.544], [-7.055, -11.561, -11.488], [-7.03, -15.341, -11.338], [-4.557, -15.322, -11.27], [-3.822, -5.691, -10.459], [-7.617, -5.716, -10.37], [-3.893, -9.694, -10.251], [-7.808, -1.982, -10.156], [-7.614, -9.692, -10.149], [-3.685, -1.989, -10.148], [-7.699, -13.419, -10.156], [-4.0, -13.396, -10.089], [-1.902, -5.774, -9.038], [-5.708, -5.731, -8.985], [-9.626, -9.684, -8.908], [-5.754, -1.919, -8.888], [-9.675, -13.439, -8.855], [-5.732, -9.553, -8.776], [-1.906, -1.985, -8.661], [-5.844, -13.41, -8.681], [-9.615, -7.692, -7.599], [-5.746, -3.863, -7.545], [-9.627, -15.377, -7.517], [-5.741, -7.604, -7.504], [-9.63, -11.54, -7.471], [-1.905, -3.97, -7.467], [-1.936, 0.011, -7.405], [-5.787, -11.471, -7.402], [-3.88, -0.005, -6.106], [-7.72, -11.527, -6.094], [-7.7, -7.678, -6.168], [0.015, 0.0, -6.109], [-3.845, -11.535, -6.097], [-3.814, -7.677, -6.15], [-3.846, -3.859, -6.132], [-7.661, -3.864, -6.134], [-7.693, -13.462, -4.76], [-7.693, -9.616, -4.76], [-7.693, -5.77, -4.76], [-3.846, -13.462, -4.76], [-3.846, -9.616, -4.76], [-3.846, -5.77, -4.76], [-3.846, -1.923, -4.76], [-7.693, -1.923, -4.76], [-1.923, -1.923, -3.4], [-5.77, -13.462, -3.4], [-5.77, -9.616, -3.4], [-5.77, -1.923, -3.4], [-9.616, -13.462, -3.4], [-9.616, -9.616, -3.4], [-1.923, -5.77, -3.4], [-5.77, -5.77, -3.4], [-1.923, 0.0, -2.04], [-5.77, -11.539, -2.04], [-5.77, -7.693, -2.04], [-5.77, 0.0, -2.04], [-9.616, -11.539, -2.04], [-9.616, -7.693, -2.04], [-1.923, -3.846, -2.04], [-5.77, -3.846, -2.04], [-7.693, -3.846, -0.68], [0.0, 0.0, -0.68], [-3.846, -11.539, -0.68], [-3.846, -3.846, -0.68], [-3.846, 0.0, -0.68], [-7.693, -11.539, -0.68], [-7.693, -7.693, -0.68], [-3.846, -7.693, -0.68], [-7.693, -1.923, 0.68], [-3.846, -13.462, 0.68], [-3.846, -9.616, 0.68], [-3.846, -1.923, 0.68], [-7.693, -13.462, 0.68], [-7.693, -9.616, 0.68], [-7.693, -5.77, 0.68], [-3.846, -5.77, 0.68], [-5.77, -5.77, 2.04], [-5.77, -1.923, 2.04], [-9.616, -13.462, 2.04], [-1.923, -5.77, 2.04], [-1.923, -1.923, 2.04], [-5.77, -13.462, 2.04], [-5.77, -9.616, 2.04], [-9.616, -9.616, 2.04], [-5.77, -3.846, 3.4], [-5.77, 0.0, 3.4], [-9.616, -11.539, 3.4], [-1.923, -3.846, 3.4], [-1.923, 0.0, 3.4], [-5.77, -11.539, 3.4], [-5.77, -7.693, 3.4], [-9.616, -7.693, 3.4], [-3.846, -7.693, 4.76], [-3.846, -3.846, 4.76], [-3.846, 0.0, 4.76], [-7.693, -7.693, 4.76], [-7.693, -3.846, 4.76], [0.0, 0.0, 4.76], [-3.846, -11.539, 4.76], [-7.693, -11.539, 4.76], [-3.837, -5.757, 6.139], [-3.842, -1.942, 6.142], [-7.691, -13.465, 6.087], [-7.714, -5.754, 6.144], [-7.716, -1.94, 6.157], [-3.836, -13.473, 6.083], [-3.845, -9.611, 6.114], [-7.683, -9.616, 6.115], [-5.76, -13.502, 7.411], [-9.611, -13.423, 7.421], [-9.609, -9.576, 7.462], [-5.774, -5.674, 7.484], [-5.762, -9.678, 7.475], [-5.769, -2.011, 7.505], [-1.934, -5.746, 7.556], [-1.948, -1.982, 7.568], [-5.766, -7.657, 8.692], [-5.788, -0.007, 8.699], [-9.578, -11.497, 8.766], [-5.719, -11.655, 8.807], [-5.842, -15.366, 8.836], [-9.612, -7.692, 8.903], [-1.966, -3.882, 9.01], [-5.773, -3.854, 9.042], [-11.51, -15.364, 10.09], [-7.661, -11.588, 10.142], [-3.766, -11.598, 10.186], [-3.985, -7.654, 10.182], [-7.848, -15.311, 10.195], [-7.552, -7.65, 10.191], [-7.744, -3.907, 10.387], [-3.855, -3.914, 10.472], [-6.943, -9.711, 11.312], [-4.482, -9.705, 11.401], [-10.813, -13.509, 11.445], [-8.439, -13.297, 11.568], [-7.779, -1.75, 11.589], [-3.918, -1.764, 11.656], [-5.855, -14.358, 11.844], [-7.59, -5.916, 11.856], [-3.999, -5.976, 11.855], [-9.63, -8.168, 11.954], [-5.873, -1.81, 13.037], [-2.007, -1.408, 13.166], [-10.109, -11.366, 13.327], [-7.94, -9.703, 13.353], [-8.03, -3.688, 13.362], [-1.745, -5.946, 13.514], [-3.936, -9.026, 13.578], [-5.66, -11.319, 13.64], [-3.674, -3.772, 13.508], [-3.846, -13.615, 13.703], [-5.857, -5.578, 13.641], [-7.661, -13.29, 13.828], [-3.852, -6.772, 14.028], [-5.789, -14.665, 14.362], [-5.893, -3.354, 14.773], [-4.247, -0.552, 14.856], [-6.197, -8.166, 14.817], [-7.908, -11.248, 14.972], [-7.45, -0.805, 15.091], [-9.63, -13.458, 15.114], [-9.438, -8.545, 15.179], [-7.673, -5.723, 15.177], [-2.037, -2.283, 15.274], [-4.085, -10.058, 15.544], [-7.862, -3.534, 16.042], [-9.869, -11.309, 16.11], [-4.32, -13.098, 16.328], [-2.342, -5.345, 16.189], [-6.051, -10.782, 16.355], [-4.031, -3.019, 16.214], [-3.912, -7.771, 16.511], [-1.965, -0.149, 16.573], [-5.528, -5.38, 16.549], [-7.509, -13.201, 16.693], [-7.71, -7.197, 16.916], [-9.664, -14.928, 16.945], [-5.874, -8.555, 17.395], [-3.954, -0.832, 17.526], [-8.127, -10.013, 17.894], [-6.16, -2.272, 17.874], [-9.824, -12.722, 17.953], [-7.875, -4.97, 17.877], [-2.034, -7.619, 17.937], [-3.953, -15.355, 17.997], [-3.738, -10.307, 18.105], [-1.793, -2.569, 18.044], [-5.98, -11.823, 18.436], [-4.03, -4.032, 18.345], [-4.098, -13.107, 19.065], [-2.182, -5.352, 18.976], [-6.245, -14.861, 19.276], [-4.352, -7.138, 19.227], [-7.965, -12.487, 19.381], [-6.033, -4.745, 19.29], [-5.872, -9.534, 19.557], [-3.945, -1.874, 19.632], [-7.578, -7.141, 19.65], [-9.491, -14.882, 19.727], [-9.722, -8.91, 19.891], [-7.809, -1.261, 19.945], [-7.852, -10.21, 20.512], [-5.948, -2.565, 20.568], [-10.098, -11.697, 20.85], [-8.183, -4.029, 20.852], [-4.104, -14.37, 21.035], [-2.189, -6.672, 20.905], [-4.002, -9.324, 20.955], [-2.114, -1.642, 21.05], [-5.695, -11.992, 21.051], [-3.829, -4.357, 21.05], [-7.956, -13.444, 21.556], [-6.033, -5.813, 21.387], [-6.128, -14.812, 22.031], [-4.16, -7.107, 22.0], [-4.465, -1.234, 22.374], [-6.312, -8.812, 22.236], [-9.911, -14.229, 22.452], [-8.033, -6.456, 22.322], [-7.768, -11.236, 22.608], [-5.959, -3.604, 22.692], [-9.501, -8.926, 22.641], [-7.645, -1.266, 22.726]]}}], "notes_on_the_results": {"notes": ["at electron barriers under 0.11 eV the Fermi level is inside r²SCAN's own conduction band, whose electrons may hold the barrier up", "the search could add or remove atoms at the chemical potentials given, as if from a reservoir, and the interface energy includes what that gained; had the two crystals been their only source, with pure elements left over, the same cells would give 1.42 J/m², or less if those elements reacted in turn"]}, "run_times": ["structure search with the learned potential PET-MAD, 4 runs (248 to 255 atoms): 1,114 to 1,313 s each on 16 vCPUs (AMD EPYC).", "r²SCAN relaxation in our DFT code, 4 runs (248 to 255 atoms): 253 to 569 s each on 16 vCPUs (AMD EPYC).", "r²SCAN single point in our DFT code (255 atoms): 517 s on 60 vCPUs (AMD EPYC).", "r²SCAN single point in our DFT code, 3 runs (248 to 255 atoms): 169 to 351 s each on 60 vCPUs (AMD EPYC)."]}